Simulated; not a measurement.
{"material": "Zn in Mo at 500 K", "family": "solutes at the grain boundaries of liners, plugs and other chip metals", "design": {"metal": "Mo", "solute": "Zn", "kelvin": 500}, "subject": "A solute's segregation to high-angle grain boundaries of a metal", "method": "The DFT code: r²SCAN with PAW at 420 eV and Gaussian smearing of 0.2 eV, extrapolated to none, with spin where the host is Co, and a starting spin on solutes that may keep one. One solute lies in a crystal of 96 to 128 atoms, or at one of three high-angle boundaries in a periodic bicrystal of 80 to 112. The learned potential PET-OMat (or PET-MAD, for Ti, and for O and F in Co, Mo and W) picks up to four sites at each, and DFT relaxes them. The boundaries' widths, the harmonic vibrations and the thermal expansion come from such a potential. White and Coghlan's isotherm combines the sites. Each energy is corrected, from DFT's stress, for the strain that the cell would release if the grain could swell or the boundary widen. The boundary's stiffness is the potential's.", "check_against_measurements": {"summary": "No usable free energy of one solute was found measured in any of these metals, so the checks are on others. On fourteen pairs in Cu, Ni, Al, Pt and Nb, the change between two solutes was 0.28 eV off, against 0.46 for predicting no change, and on ten in Fe it was 0.55 against 0.35, mostly since P and S were 1.1 and 0.7 eV too strong, with nearly every large change in the right direction. The measured values were about 0.6 of ours, so the error grows with the strength. Four pairs in hcp metals were checked, which is too few for a verdict. Ca and Y in Mg (−0.37 and −0.25 eV) were near the −0.32 and −0.27 that we derived from single boundaries' profiles (Mouhib 2024, whose own value from the peak is about −0.16, and Robson 2016). Co and Cr in Zr were too strong by 1.2 and 0.5 eV, against tracer diffusion's −0.07 and 0 (Corvalán Moya 2007), and the cause is unchecked. In an as-grown Ru film, which needn't be at equilibrium, one impurity that segregates in our calculation wasn't enriched at the boundaries (Wang and co-workers). Nothing checks the deepest site or the added volume, and the clean boundaries' energies, which the reports print, failed a check against hot metals, by threefold in W and Mo.", "properties": {"free energy of segregation to the boundaries": {"bar": "unchecked", "least_change_taken_as_resolved": "0.7 eV"}}, "failed": {"a clean boundary's energy": "an error in a change of 0.60 in the logarithm, against a bar of 0.30 and 0.50 for predicting no change"}}, "limits": "Three ordered boundaries stand for a polycrystal's. The sites fill independently, so solutes neither attract nor repel one another, beyond their own images 5 to 10 Å away. Whether the solute would dissolve or precipitate isn't tested. A site is set aside if the boundary rebuilds around it and stays so without the solute. In the small cell one grain can slide about 1 Å towards a solute. Such sites are kept, and their number is rough. A solute with no preference comes out near −0.05 eV, since the sites that are counted can make several monolayers. The boundaries in Ti, hcp Co and Au include twins or other boundaries of low energy, since some that are more general rebuild in the potential. r²SCAN in the DFT code gives hcp Co a fault of −75 mJ/m², against a measured 27 (Korner 1983), and magnetises Pd, which is held nonmagnetic here. The causes are unchecked. A solute with spin starts from one state in each cell, and no lower one is sought. In test cells of non-magnetic metals, of which only Cu's had a grain boundary, other starts lowered none by more than 0.13 eV, except Co in Au (0.7 eV). At the twist boundaries of Ti and hcp Co, the k-mesh lacks some of the cell's symmetry along its long axis, which the DFT code may warn of. The effect wasn't measured.", "values": [{"property": "volume that one dissolved atom adds", "value": -1.741, "unit": "Å³"}, {"property": "free energy of segregation to the boundaries", "value": -0.579, "unit": "eV"}, {"property": "segregation energy at the deepest site that was calculated", "value": -0.955, "unit": "eV"}], "free_energy_of_segregation_eV_by_kelvin": {"400": -0.581, "500": -0.579, "600": -0.578, "700": -0.577, "800": -0.576, "900": -0.575}, "report": "Mo is bcc here, with a = 3.151 Å and a bulk modulus of 271 GPa.\nIn the grain, Zn (in place of one Mo, 14 neighbours at 2.76–3.11 Å and the next at 4.46) changes the volume by -1.74 Å³, or -11% of one Mo atom's. The learned potential PET-OMat relaxed that cell, and r²SCAN relaxed it further.\nThe energy to move one Zn from the grain to each site, without vibrations, so that a negative one attracts it. The learned potential PET-OMat picked and first relaxed these sites, and r²SCAN in the DFT code relaxed them further wherever its forces asked for that. A site's number names a place in that clean boundary, and is the same for every solute in this metal. Its count can take in other sites that are nearly alike.\n  Σ3(111) tilt, clean 2.05 J/m² at 0 K:\n    -0.63 eV, counted as 11.6 sites/nm² (in place of one Mo, 0.1 Å from site 1, with like sites only 2.45 Å apart, 11 neighbours at 2.47–3.01 Å and the next at 4.04)\n    -0.50 eV, counted as 5.8 sites/nm² (in place of one Mo, 0.0 Å from site 3, 14 neighbours at 2.78–3.32 Å and the next at 4.43)\n    -0.35 eV, counted as 5.8 sites/nm² (interstitial, 11 neighbours at 2.34–2.90 Å and the next at 3.88)\n    -0.17 eV, counted as 11.6 sites/nm² (in place of one Mo, 0.1 Å from site 2, 13 neighbours at 2.70–3.23 Å and the next at 3.83)\n  Σ5(310) tilt, clean 1.83 J/m² at 0 K:\n    -0.36 eV, counted as 12.7 sites/nm² (in place of one Mo, 0.1 Å from site 2, with like sites only 2.54 Å apart, 13 neighbours at 2.58–3.47 Å and the next at 4.08)\n    -0.18 eV, counted as 6.4 sites/nm² (in place of one Mo, 0.1 Å from site 1, 14 neighbours at 2.62–3.34 Å and the next at 4.09)\n    -0.13 eV, counted as 12.7 sites/nm² (in place of one Mo, 0.1 Å from site 3, 13 neighbours at 2.69–3.16 Å and the next at 4.05)\n  Σ5(210) tilt, clean 2.24 J/m² at 0 K:\n    -0.96 eV, counted as 4.5 sites/nm² (in place of one Mo, 0.2 Å from site 1, 12 neighbours at 2.54–3.20 Å and the next at 4.19)\n    -0.66 eV, counted as 4.5 sites/nm² (interstitial, 10 neighbours at 2.45–2.91 Å and the next at 3.97)\n    -0.61 eV, counted as 9.0 sites/nm² (in place of one Mo, 0.1 Å from site 4, 12 neighbours at 2.56–3.25 Å and the next at 3.85)\n    -0.51 eV, counted as 4.5 sites/nm² (in place of one Mo, 0.2 Å from site 7, 14 neighbours at 2.72–3.33 Å and the next at 4.18)\n    Sites set aside, since the metal stayed rebuilt in the potential once the solute was gone: 1.\nTo the three boundaries together, at 500 K and a quarter of a monolayer, the free energy of segregation is -0.58 eV. It would be -0.63 without the vibrations and thermal expansion, which are the learned potential's, on the structures that it relaxed.", "cells": [{"cell": "clean grain", "k_mesh": [6, 6, 6], "energy_eV": -635852.1504372944, "stress_GPa": [[0.0661, 0.0, -0.0], [0.0, 0.0661, 0.0], [-0.0, 0.0, 0.0661]], "total_site_moment_bohr_magnetons": 0.0, "start_made_by": "the ideal lattice", "start_angstrom": {"symbols": ["Mo", "Mo", "Mo", "Mo", "Mo", "Mo", "Mo", "Mo", "Mo", "Mo", "Mo", "Mo", "Mo", "Mo", "Mo", "Mo", "Mo", "Mo", "Mo", "Mo", "Mo", "Mo", "Mo", "Mo", "Mo", "Mo", "Mo", "Mo", "Mo", "Mo", "Mo", "Mo", "Mo", "Mo", "Mo", "Mo", "Mo", "Mo", "Mo", "Mo", "Mo", "Mo", "Mo", "Mo", "Mo", "Mo", "Mo", "Mo", "Mo", "Mo", "Mo", "Mo", "Mo", "Mo", "Mo", "Mo", "Mo", "Mo", "Mo", "Mo", "Mo", "Mo", "Mo", "Mo", "Mo", "Mo", "Mo", "Mo", "Mo", "Mo", "Mo", "Mo", "Mo", "Mo", "Mo", "Mo", "Mo", "Mo", "Mo", "Mo", "Mo", "Mo", "Mo", "Mo", "Mo", "Mo", "Mo", "Mo", "Mo", "Mo", "Mo", "Mo", "Mo", "Mo", "Mo", "Mo", "Mo", "Mo", "Mo", "Mo", "Mo", "Mo", "Mo", "Mo", "Mo", "Mo", "Mo", "Mo", "Mo", "Mo", "Mo", "Mo", "Mo", "Mo", "Mo", "Mo", "Mo", "Mo", "Mo", "Mo", "Mo", "Mo", "Mo", "Mo", "Mo", "Mo", "Mo", "Mo"], "cell": [[12.6044, 0.0, 0.0], [0.0, 12.6044, 0.0], [0.0, 0.0, 12.6044]], "positions": [[0.0, 0.0, 0.0], [1.57555, 1.57555, 1.57555], [0.0, 0.0, 3.1511], [1.57555, 1.57555, 4.72665], [0.0, 0.0, 6.3022], [1.57555, 1.57555, 7.87775], [0.0, 0.0, 9.4533], [1.57555, 1.57555, 11.02885], [0.0, 3.1511, 0.0], [1.57555, 4.72665, 1.57555], [0.0, 3.1511, 3.1511], [1.57555, 4.72665, 4.72665], [0.0, 3.1511, 6.3022], [1.57555, 4.72665, 7.87775], [0.0, 3.1511, 9.4533], [1.57555, 4.72665, 11.02885], [0.0, 6.3022, 0.0], [1.57555, 7.87775, 1.57555], [0.0, 6.3022, 3.1511], [1.57555, 7.87775, 4.72665], [0.0, 6.3022, 6.3022], [1.57555, 7.87775, 7.87775], [0.0, 6.3022, 9.4533], [1.57555, 7.87775, 11.02885], [0.0, 9.4533, 0.0], [1.57555, 11.02885, 1.57555], [0.0, 9.4533, 3.1511], [1.57555, 11.02885, 4.72665], [0.0, 9.4533, 6.3022], [1.57555, 11.02885, 7.87775], [0.0, 9.4533, 9.4533], [1.57555, 11.02885, 11.02885], [3.1511, 0.0, 0.0], [4.72665, 1.57555, 1.57555], [3.1511, 0.0, 3.1511], [4.72665, 1.57555, 4.72665], [3.1511, 0.0, 6.3022], [4.72665, 1.57555, 7.87775], [3.1511, 0.0, 9.4533], [4.72665, 1.57555, 11.02885], [3.1511, 3.1511, 0.0], [4.72665, 4.72665, 1.57555], [3.1511, 3.1511, 3.1511], [4.72665, 4.72665, 4.72665], [3.1511, 3.1511, 6.3022], [4.72665, 4.72665, 7.87775], [3.1511, 3.1511, 9.4533], [4.72665, 4.72665, 11.02885], [3.1511, 6.3022, 0.0], [4.72665, 7.87775, 1.57555], [3.1511, 6.3022, 3.1511], [4.72665, 7.87775, 4.72665], [3.1511, 6.3022, 6.3022], [4.72665, 7.87775, 7.87775], [3.1511, 6.3022, 9.4533], [4.72665, 7.87775, 11.02885], [3.1511, 9.4533, 0.0], [4.72665, 11.02885, 1.57555], [3.1511, 9.4533, 3.1511], [4.72665, 11.02885, 4.72665], [3.1511, 9.4533, 6.3022], [4.72665, 11.02885, 7.87775], [3.1511, 9.4533, 9.4533], [4.72665, 11.02885, 11.02885], [6.3022, 0.0, 0.0], [7.87775, 1.57555, 1.57555], [6.3022, 0.0, 3.1511], [7.87775, 1.57555, 4.72665], [6.3022, 0.0, 6.3022], [7.87775, 1.57555, 7.87775], [6.3022, 0.0, 9.4533], [7.87775, 1.57555, 11.02885], [6.3022, 3.1511, 0.0], [7.87775, 4.72665, 1.57555], [6.3022, 3.1511, 3.1511], [7.87775, 4.72665, 4.72665], [6.3022, 3.1511, 6.3022], [7.87775, 4.72665, 7.87775], [6.3022, 3.1511, 9.4533], [7.87775, 4.72665, 11.02885], [6.3022, 6.3022, 0.0], [7.87775, 7.87775, 1.57555], [6.3022, 6.3022, 3.1511], [7.87775, 7.87775, 4.72665], [6.3022, 6.3022, 6.3022], [7.87775, 7.87775, 7.87775], [6.3022, 6.3022, 9.4533], [7.87775, 7.87775, 11.02885], [6.3022, 9.4533, 0.0], [7.87775, 11.02885, 1.57555], [6.3022, 9.4533, 3.1511], [7.87775, 11.02885, 4.72665], [6.3022, 9.4533, 6.3022], [7.87775, 11.02885, 7.87775], [6.3022, 9.4533, 9.4533], [7.87775, 11.02885, 11.02885], [9.4533, 0.0, 0.0], [11.02885, 1.57555, 1.57555], [9.4533, 0.0, 3.1511], [11.02885, 1.57555, 4.72665], [9.4533, 0.0, 6.3022], [11.02885, 1.57555, 7.87775], [9.4533, 0.0, 9.4533], [11.02885, 1.57555, 11.02885], [9.4533, 3.1511, 0.0], [11.02885, 4.72665, 1.57555], [9.4533, 3.1511, 3.1511], [11.02885, 4.72665, 4.72665], [9.4533, 3.1511, 6.3022], [11.02885, 4.72665, 7.87775], [9.4533, 3.1511, 9.4533], [11.02885, 4.72665, 11.02885], [9.4533, 6.3022, 0.0], [11.02885, 7.87775, 1.57555], [9.4533, 6.3022, 3.1511], [11.02885, 7.87775, 4.72665], [9.4533, 6.3022, 6.3022], [11.02885, 7.87775, 7.87775], [9.4533, 6.3022, 9.4533], [11.02885, 7.87775, 11.02885], [9.4533, 9.4533, 0.0], [11.02885, 11.02885, 1.57555], [9.4533, 9.4533, 3.1511], [11.02885, 11.02885, 4.72665], [9.4533, 9.4533, 6.3022], [11.02885, 11.02885, 7.87775], [9.4533, 9.4533, 9.4533], [11.02885, 11.02885, 11.02885]]}, "relaxed_by_dft_angstrom": {"symbols": ["Mo", "Mo", "Mo", "Mo", "Mo", "Mo", "Mo", "Mo", "Mo", "Mo", "Mo", "Mo", "Mo", "Mo", "Mo", "Mo", "Mo", "Mo", "Mo", "Mo", "Mo", "Mo", "Mo", "Mo", "Mo", "Mo", "Mo", "Mo", "Mo", "Mo", "Mo", "Mo", "Mo", "Mo", "Mo", "Mo", "Mo", "Mo", "Mo", "Mo", "Mo", "Mo", "Mo", "Mo", "Mo", "Mo", "Mo", "Mo", "Mo", "Mo", "Mo", "Mo", "Mo", "Mo", "Mo", "Mo", "Mo", "Mo", "Mo", "Mo", "Mo", "Mo", "Mo", "Mo", "Mo", "Mo", "Mo", "Mo", "Mo", "Mo", "Mo", "Mo", "Mo", "Mo", "Mo", "Mo", "Mo", "Mo", "Mo", "Mo", "Mo", "Mo", "Mo", "Mo", "Mo", "Mo", "Mo", "Mo", "Mo", "Mo", "Mo", "Mo", "Mo", "Mo", "Mo", "Mo", "Mo", "Mo", "Mo", "Mo", "Mo", "Mo", "Mo", "Mo", "Mo", "Mo", "Mo", "Mo", "Mo", "Mo", "Mo", "Mo", "Mo", "Mo", "Mo", "Mo", "Mo", "Mo", "Mo", "Mo", "Mo", "Mo", "Mo", "Mo", "Mo", "Mo", "Mo", "Mo"], "cell": [[12.6044, 0.0, 0.0], [0.0, 12.6044, 0.0], [0.0, 0.0, 12.6044]], "positions": [[0.0, 0.0, 0.0], [1.57555, 1.57555, 1.57555], [0.0, 0.0, 3.1511], [1.57555, 1.57555, 4.72665], [0.0, 0.0, 6.3022], [1.57555, 1.57555, 7.87775], [0.0, 0.0, 9.4533], [1.57555, 1.57555, 11.02885], [0.0, 3.1511, 0.0], [1.57555, 4.72665, 1.57555], [0.0, 3.1511, 3.1511], [1.57555, 4.72665, 4.72665], [0.0, 3.1511, 6.3022], [1.57555, 4.72665, 7.87775], [0.0, 3.1511, 9.4533], [1.57555, 4.72665, 11.02885], [0.0, 6.3022, 0.0], [1.57555, 7.87775, 1.57555], [0.0, 6.3022, 3.1511], [1.57555, 7.87775, 4.72665], [0.0, 6.3022, 6.3022], [1.57555, 7.87775, 7.87775], [0.0, 6.3022, 9.4533], [1.57555, 7.87775, 11.02885], [0.0, 9.4533, 0.0], [1.57555, 11.02885, 1.57555], [0.0, 9.4533, 3.1511], [1.57555, 11.02885, 4.72665], [0.0, 9.4533, 6.3022], [1.57555, 11.02885, 7.87775], [0.0, 9.4533, 9.4533], [1.57555, 11.02885, 11.02885], [3.1511, 0.0, 0.0], [4.72665, 1.57555, 1.57555], [3.1511, 0.0, 3.1511], [4.72665, 1.57555, 4.72665], [3.1511, 0.0, 6.3022], [4.72665, 1.57555, 7.87775], [3.1511, 0.0, 9.4533], [4.72665, 1.57555, 11.02885], [3.1511, 3.1511, 0.0], [4.72665, 4.72665, 1.57555], [3.1511, 3.1511, 3.1511], [4.72665, 4.72665, 4.72665], [3.1511, 3.1511, 6.3022], [4.72665, 4.72665, 7.87775], [3.1511, 3.1511, 9.4533], [4.72665, 4.72665, 11.02885], [3.1511, 6.3022, 0.0], [4.72665, 7.87775, 1.57555], [3.1511, 6.3022, 3.1511], [4.72665, 7.87775, 4.72665], [3.1511, 6.3022, 6.3022], [4.72665, 7.87775, 7.87775], [3.1511, 6.3022, 9.4533], [4.72665, 7.87775, 11.02885], [3.1511, 9.4533, 0.0], [4.72665, 11.02885, 1.57555], [3.1511, 9.4533, 3.1511], [4.72665, 11.02885, 4.72665], [3.1511, 9.4533, 6.3022], [4.72665, 11.02885, 7.87775], [3.1511, 9.4533, 9.4533], [4.72665, 11.02885, 11.02885], [6.3022, 0.0, 0.0], [7.87775, 1.57555, 1.57555], [6.3022, 0.0, 3.1511], [7.87775, 1.57555, 4.72665], [6.3022, 0.0, 6.3022], [7.87775, 1.57555, 7.87775], [6.3022, 0.0, 9.4533], [7.87775, 1.57555, 11.02885], [6.3022, 3.1511, 0.0], [7.87775, 4.72665, 1.57555], [6.3022, 3.1511, 3.1511], [7.87775, 4.72665, 4.72665], [6.3022, 3.1511, 6.3022], [7.87775, 4.72665, 7.87775], [6.3022, 3.1511, 9.4533], [7.87775, 4.72665, 11.02885], [6.3022, 6.3022, 0.0], [7.87775, 7.87775, 1.57555], [6.3022, 6.3022, 3.1511], [7.87775, 7.87775, 4.72665], [6.3022, 6.3022, 6.3022], [7.87775, 7.87775, 7.87775], [6.3022, 6.3022, 9.4533], [7.87775, 7.87775, 11.02885], [6.3022, 9.4533, 0.0], [7.87775, 11.02885, 1.57555], [6.3022, 9.4533, 3.1511], [7.87775, 11.02885, 4.72665], [6.3022, 9.4533, 6.3022], [7.87775, 11.02885, 7.87775], [6.3022, 9.4533, 9.4533], [7.87775, 11.02885, 11.02885], [9.4533, 0.0, 0.0], [11.02885, 1.57555, 1.57555], [9.4533, 0.0, 3.1511], [11.02885, 1.57555, 4.72665], [9.4533, 0.0, 6.3022], [11.02885, 1.57555, 7.87775], [9.4533, 0.0, 9.4533], [11.02885, 1.57555, 11.02885], [9.4533, 3.1511, 0.0], [11.02885, 4.72665, 1.57555], [9.4533, 3.1511, 3.1511], [11.02885, 4.72665, 4.72665], [9.4533, 3.1511, 6.3022], [11.02885, 4.72665, 7.87775], [9.4533, 3.1511, 9.4533], [11.02885, 4.72665, 11.02885], [9.4533, 6.3022, 0.0], [11.02885, 7.87775, 1.57555], [9.4533, 6.3022, 3.1511], [11.02885, 7.87775, 4.72665], [9.4533, 6.3022, 6.3022], [11.02885, 7.87775, 7.87775], [9.4533, 6.3022, 9.4533], [11.02885, 7.87775, 11.02885], [9.4533, 9.4533, 0.0], [11.02885, 11.02885, 1.57555], [9.4533, 9.4533, 3.1511], [11.02885, 11.02885, 4.72665], [9.4533, 9.4533, 6.3022], [11.02885, 11.02885, 7.87775], [9.4533, 9.4533, 9.4533], [11.02885, 11.02885, 11.02885]]}}, {"cell": "grain with one Zn", "site": "in place of one Mo, 14 neighbours at 2.76–3.11 Å and the next at 4.46", "energy_from_the_grain_eV": 0.0, "k_mesh": [6, 6, 6], "energy_eV": -634209.7338006942, "stress_GPa": [[0.3015, -0.0, -0.0], [-0.0, 0.3015, -0.0], [-0.0, -0.0, 0.3015]], "total_site_moment_bohr_magnetons": 0.0, "start_made_by": "relaxation in the learned potential PET-OMat", "start_angstrom": {"symbols": ["Zn", "Mo", "Mo", "Mo", "Mo", "Mo", "Mo", "Mo", "Mo", "Mo", "Mo", "Mo", "Mo", "Mo", "Mo", "Mo", "Mo", "Mo", "Mo", "Mo", "Mo", "Mo", "Mo", "Mo", "Mo", "Mo", "Mo", "Mo", "Mo", "Mo", "Mo", "Mo", "Mo", "Mo", "Mo", "Mo", "Mo", "Mo", "Mo", "Mo", "Mo", "Mo", "Mo", "Mo", "Mo", "Mo", "Mo", "Mo", "Mo", "Mo", "Mo", "Mo", "Mo", "Mo", "Mo", "Mo", "Mo", "Mo", "Mo", "Mo", "Mo", "Mo", "Mo", "Mo", "Mo", "Mo", "Mo", "Mo", "Mo", "Mo", "Mo", "Mo", "Mo", "Mo", "Mo", "Mo", "Mo", "Mo", "Mo", "Mo", "Mo", "Mo", "Mo", "Mo", "Mo", "Mo", "Mo", "Mo", "Mo", "Mo", "Mo", "Mo", "Mo", "Mo", "Mo", "Mo", "Mo", "Mo", "Mo", "Mo", "Mo", "Mo", "Mo", "Mo", "Mo", "Mo", "Mo", "Mo", "Mo", "Mo", "Mo", "Mo", "Mo", "Mo", "Mo", "Mo", "Mo", "Mo", "Mo", "Mo", "Mo", "Mo", "Mo", "Mo", "Mo", "Mo", "Mo", "Mo"], "cell": [[12.6044, 0.0, 0.0], [0.0, 12.6044, 0.0], [0.0, 0.0, 12.6044]], "positions": [[0.000457, 0.001355, 0.004553], [1.591961, 1.59286, 1.596057], [0.000457, 0.001355, 3.119941], [1.575234, 1.576132, 4.733891], [0.000457, 0.001355, 6.306753], [1.575234, 1.576132, 7.879615], [0.000457, 0.001355, 9.493564], [1.591961, 1.59286, 11.017449], [0.000457, 3.116744, 0.004553], [1.575234, 4.730694, 1.57933], [0.000457, 3.151026, 3.154224], [1.57495, 4.726966, 4.730163], [0.000457, 3.150581, 6.306753], [1.57495, 4.726966, 7.883342], [0.000457, 3.151026, 9.459282], [1.575234, 4.730694, 11.034176], [0.000457, 6.303555, 0.004553], [1.575234, 7.876417, 1.57933], [0.000457, 6.303555, 3.153778], [1.57495, 7.880145, 4.730163], [0.000457, 6.303555, 6.306753], [1.57495, 7.880145, 7.883342], [0.000457, 6.303555, 9.459727], [1.575234, 7.876417, 11.034176], [0.000457, 9.490367, 0.004553], [1.591961, 11.014251, 1.596057], [0.000457, 9.456084, 3.154224], [1.575234, 11.030978, 4.733891], [0.000457, 9.45653, 6.306753], [1.575234, 11.030978, 7.879615], [0.000457, 9.456084, 9.459282], [1.591961, 11.014251, 11.017449], [3.115846, 0.001355, 0.004553], [4.729795, 1.576132, 1.57933], [3.150128, 0.001355, 3.154224], [4.726068, 1.575848, 4.730163], [3.149683, 0.001355, 6.306753], [4.726068, 1.575848, 7.883342], [3.150128, 0.001355, 9.459282], [4.729795, 1.576132, 11.034176], [3.150128, 3.151026, 0.004553], [4.726068, 4.726966, 1.579045], [3.151205, 3.152103, 3.1553], [4.727925, 4.728824, 4.732021], [3.150093, 3.150992, 6.306753], [4.727925, 4.728824, 7.881484], [3.151205, 3.152103, 9.458205], [4.726068, 4.726966, 11.03446], [3.149683, 6.303555, 0.004553], [4.726068, 7.880145, 1.579045], [3.150093, 6.303555, 3.154189], [4.727925, 7.878287, 4.732021], [3.153264, 6.303555, 6.306753], [4.727925, 7.878287, 7.881484], [3.150093, 6.303555, 9.459317], [4.726068, 7.880145, 11.03446], [3.150128, 9.456084, 0.004553], [4.729795, 11.030978, 1.57933], [3.151205, 9.455008, 3.1553], [4.726068, 11.031263, 4.730163], [3.150093, 9.456119, 6.306753], [4.726068, 11.031263, 7.883342], [3.151205, 9.455008, 9.458205], [4.729795, 11.030978, 11.034176], [6.302657, 0.001355, 0.004553], [7.875519, 1.576132, 1.57933], [6.302657, 0.001355, 3.153778], [7.879247, 1.575848, 4.730163], [6.302657, 0.001355, 6.306753], [7.879247, 1.575848, 7.883342], [6.302657, 0.001355, 9.459727], [7.875519, 1.576132, 11.034176], [6.302657, 3.150581, 0.004553], [7.879247, 4.726966, 1.579045], [6.302657, 3.150992, 3.154189], [7.877389, 4.728824, 4.732021], [6.302657, 3.154163, 6.306753], [7.877389, 4.728824, 7.881484], [6.302657, 3.150992, 9.459317], [7.879247, 4.726966, 11.03446], [6.302657, 6.303555, 0.004553], [7.879247, 7.880145, 1.579045], [6.302657, 6.303555, 3.15736], [7.877389, 7.878287, 4.732021], [6.302657, 6.303555, 6.306753], [7.877389, 7.878287, 7.881484], [6.302657, 6.303555, 9.456145], [7.879247, 7.880145, 11.03446], [6.302657, 9.45653, 0.004553], [7.875519, 11.030978, 1.57933], [6.302657, 9.456119, 3.154189], [7.879247, 11.031263, 4.730163], [6.302657, 9.452948, 6.306753], [7.879247, 11.031263, 7.883342], [6.302657, 9.456119, 9.459317], [7.875519, 11.030978, 11.034176], [9.489468, 0.001355, 0.004553], [11.013353, 1.59286, 1.596057], [9.455186, 0.001355, 3.154224], [11.03008, 1.576132, 4.733891], [9.455632, 0.001355, 6.306753], [11.03008, 1.576132, 7.879615], [9.455186, 0.001355, 9.459282], [11.013353, 1.59286, 11.017449], [9.455186, 3.151026, 0.004553], [11.03008, 4.730694, 1.57933], [9.45411, 3.152103, 3.1553], [11.030365, 4.726966, 4.730163], [9.455221, 3.150992, 6.306753], [11.030365, 4.726966, 7.883342], [9.45411, 3.152103, 9.458205], [11.03008, 4.730694, 11.034176], [9.455632, 6.303555, 0.004553], [11.03008, 7.876417, 1.57933], [9.455221, 6.303555, 3.154189], [11.030365, 7.880145, 4.730163], [9.45205, 6.303555, 6.306753], [11.030365, 7.880145, 7.883342], [9.455221, 6.303555, 9.459317], [11.03008, 7.876417, 11.034176], [9.455186, 9.456084, 0.004553], [11.013353, 11.014251, 1.596057], [9.45411, 9.455008, 3.1553], [11.03008, 11.030978, 4.733891], [9.455221, 9.456119, 6.306753], [11.03008, 11.030978, 7.879615], [9.45411, 9.455008, 9.458205], [11.013353, 11.014251, 11.017449]]}, "relaxed_by_dft_angstrom": {"symbols": ["Zn", "Mo", "Mo", "Mo", "Mo", "Mo", "Mo", "Mo", "Mo", "Mo", "Mo", "Mo", "Mo", "Mo", "Mo", "Mo", "Mo", "Mo", "Mo", "Mo", "Mo", "Mo", "Mo", "Mo", "Mo", "Mo", "Mo", "Mo", "Mo", "Mo", "Mo", "Mo", "Mo", "Mo", "Mo", "Mo", "Mo", "Mo", "Mo", "Mo", "Mo", "Mo", "Mo", "Mo", "Mo", "Mo", "Mo", "Mo", "Mo", "Mo", "Mo", "Mo", "Mo", "Mo", "Mo", "Mo", "Mo", "Mo", "Mo", "Mo", "Mo", "Mo", "Mo", "Mo", "Mo", "Mo", "Mo", "Mo", "Mo", "Mo", "Mo", "Mo", "Mo", "Mo", "Mo", "Mo", "Mo", "Mo", "Mo", "Mo", "Mo", "Mo", "Mo", "Mo", "Mo", "Mo", "Mo", "Mo", "Mo", "Mo", "Mo", "Mo", "Mo", "Mo", "Mo", "Mo", "Mo", "Mo", "Mo", "Mo", "Mo", "Mo", "Mo", "Mo", "Mo", "Mo", "Mo", "Mo", "Mo", "Mo", "Mo", "Mo", "Mo", "Mo", "Mo", "Mo", "Mo", "Mo", "Mo", "Mo", "Mo", "Mo", "Mo", "Mo", "Mo", "Mo", "Mo", "Mo"], "cell": [[12.6044, 0.0, 0.0], [0.0, 12.6044, 0.0], [0.0, 0.0, 12.6044]], "positions": [[0.000457, 0.001355, 0.004553], [1.594184, 1.595082, 1.598279], [0.000457, 0.001355, 3.110258], [1.574085, 1.574983, 4.734352], [0.000457, 0.001355, 6.306753], [1.574085, 1.574983, 7.879154], [0.000457, 0.001355, 9.503247], [1.594184, 1.595082, 11.015226], [0.000457, 3.107061, 0.004553], [1.574085, 4.731154, 1.57818], [0.000457, 3.156005, 3.159203], [1.575516, 4.725661, 4.728859], [0.000457, 3.150683, 6.306753], [1.575516, 4.725661, 7.884647], [0.000457, 3.156005, 9.454303], [1.574085, 4.731154, 11.035325], [0.000457, 6.303555, 0.004553], [1.574085, 7.875957, 1.57818], [0.000457, 6.303555, 3.153881], [1.575516, 7.88145, 4.728859], [0.000457, 6.303555, 6.306753], [1.575516, 7.88145, 7.884647], [0.000457, 6.303555, 9.459625], [1.574085, 7.875957, 11.035325], [0.000457, 9.50005, 0.004553], [1.594184, 11.012029, 1.598279], [0.000457, 9.451105, 3.159203], [1.574085, 11.032128, 4.734352], [0.000457, 9.456427, 6.306753], [1.574085, 11.032128, 7.879154], [0.000457, 9.451105, 9.454303], [1.594184, 11.012029, 11.015226], [3.106162, 0.001355, 0.004553], [4.730256, 1.574983, 1.57818], [3.155107, 0.001355, 3.159203], [4.724763, 1.576414, 4.728859], [3.149785, 0.001355, 6.306753], [4.724763, 1.576414, 7.884647], [3.155107, 0.001355, 9.454303], [4.730256, 1.574983, 11.035325], [3.155107, 3.156005, 0.004553], [4.724763, 4.725661, 1.579611], [3.150185, 3.151083, 3.15428], [4.727909, 4.728807, 4.732004], [3.149899, 3.150797, 6.306753], [4.727909, 4.728807, 7.881501], [3.150185, 3.151083, 9.459225], [4.724763, 4.725661, 11.033894], [3.149785, 6.303555, 0.004553], [4.724763, 7.88145, 1.579611], [3.149899, 6.303555, 3.153995], [4.727909, 7.878304, 4.732004], [3.157567, 6.303555, 6.306753], [4.727909, 7.878304, 7.881501], [3.149899, 6.303555, 9.459511], [4.724763, 7.88145, 11.033894], [3.155107, 9.451105, 0.004553], [4.730256, 11.032128, 1.57818], [3.150185, 9.456028, 3.15428], [4.724763, 11.030697, 4.728859], [3.149899, 9.456313, 6.306753], [4.724763, 11.030697, 7.884647], [3.150185, 9.456028, 9.459225], [4.730256, 11.032128, 11.035325], [6.302657, 0.001355, 0.004553], [7.875058, 1.574983, 1.57818], [6.302657, 0.001355, 3.153881], [7.880551, 1.576414, 4.728859], [6.302657, 0.001355, 6.306753], [7.880551, 1.576414, 7.884647], [6.302657, 0.001355, 9.459625], [7.875058, 1.574983, 11.035325], [6.302657, 3.150683, 0.004553], [7.880551, 4.725661, 1.579611], [6.302657, 3.150797, 3.153995], [7.877406, 4.728807, 4.732004], [6.302657, 3.158465, 6.306753], [7.877406, 4.728807, 7.881501], [6.302657, 3.150797, 9.459511], [7.880551, 4.725661, 11.033894], [6.302657, 6.303555, 0.004553], [7.880551, 7.88145, 1.579611], [6.302657, 6.303555, 3.161663], [7.877406, 7.878304, 4.732004], [6.302657, 6.303555, 6.306753], [7.877406, 7.878304, 7.881501], [6.302657, 6.303555, 9.451843], [7.880551, 7.88145, 11.033894], [6.302657, 9.456427, 0.004553], [7.875058, 11.032128, 1.57818], [6.302657, 9.456313, 3.153995], [7.880551, 11.030697, 4.728859], [6.302657, 9.448645, 6.306753], [7.880551, 11.030697, 7.884647], [6.302657, 9.456313, 9.459511], [7.875058, 11.032128, 11.035325], [9.499152, 0.001355, 0.004553], [11.011131, 1.595082, 1.598279], [9.450207, 0.001355, 3.159203], [11.03123, 1.574983, 4.734352], [9.455529, 0.001355, 6.306753], [11.03123, 1.574983, 7.879154], [9.450207, 0.001355, 9.454303], [11.011131, 1.595082, 11.015226], [9.450207, 3.156005, 0.004553], [11.03123, 4.731154, 1.57818], [9.45513, 3.151083, 3.15428], [11.029799, 4.725661, 4.728859], [9.455415, 3.150797, 6.306753], [11.029799, 4.725661, 7.884647], [9.45513, 3.151083, 9.459225], [11.03123, 4.731154, 11.035325], [9.455529, 6.303555, 0.004553], [11.03123, 7.875957, 1.57818], [9.455415, 6.303555, 3.153995], [11.029799, 7.88145, 4.728859], [9.447747, 6.303555, 6.306753], [11.029799, 7.88145, 7.884647], [9.455415, 6.303555, 9.459511], [11.03123, 7.875957, 11.035325], [9.450207, 9.451105, 0.004553], [11.011131, 11.012029, 1.598279], [9.45513, 9.456028, 3.15428], [11.03123, 11.032128, 4.734352], [9.455415, 9.456313, 6.306753], [11.03123, 11.032128, 7.879154], [9.45513, 9.456028, 9.459225], [11.011131, 11.012029, 11.015226]]}}, {"cell": "clean Σ3(111) tilt boundary", "k_mesh": [5, 5, 2], "energy_eV": -476871.49597638065, "stress_GPa": [[2.1327, -0.0106, -0.0031], [-0.0106, 2.119, -0.0477], [-0.0031, -0.0477, 0.9486]], "total_site_moment_bohr_magnetons": 0.0, "start_made_by": "relaxation in the learned potential PET-OMat", "start_angstrom": {"symbols": ["Mo", "Mo", "Mo", "Mo", "Mo", "Mo", "Mo", "Mo", "Mo", "Mo", "Mo", "Mo", "Mo", "Mo", "Mo", "Mo", "Mo", "Mo", "Mo", "Mo", "Mo", "Mo", "Mo", "Mo", "Mo", "Mo", "Mo", "Mo", "Mo", "Mo", "Mo", "Mo", "Mo", "Mo", "Mo", "Mo", "Mo", "Mo", "Mo", "Mo", "Mo", "Mo", "Mo", "Mo", "Mo", "Mo", "Mo", "Mo", "Mo", "Mo", "Mo", "Mo", "Mo", "Mo", "Mo", "Mo", "Mo", "Mo", "Mo", "Mo", "Mo", "Mo", "Mo", "Mo", "Mo", "Mo", "Mo", "Mo", "Mo", "Mo", "Mo", "Mo", "Mo", "Mo", "Mo", "Mo", "Mo", "Mo", "Mo", "Mo", "Mo", "Mo", "Mo", "Mo", "Mo", "Mo", "Mo", "Mo", "Mo", "Mo", "Mo", "Mo", "Mo", "Mo", "Mo", "Mo"], "cell": [[8.912657, 0.0, 0.0], [4.456328, 7.718587, 0.0], [-1.931076, 0.771859, 22.430559]], "positions": [[-0.902626, 1.562331, 17.290466], [1.399694, 2.72393, 18.512611], [3.628939, 4.012371, 19.229863], [-0.82497, 1.433999, 20.139424], [1.400977, 2.724007, 21.103054], [3.631038, 4.007791, 21.969558], [1.105023, 0.664023, 0.485486], [3.335085, 1.947806, 1.35199], [5.561031, 3.237814, 2.315621], [1.107122, 0.659443, 3.225182], [3.336367, 1.947883, 3.942433], [5.638687, 3.109482, 5.164578], [1.254547, 2.976905, 16.066221], [5.712955, 8.122096, 15.34456], [3.481143, 1.694458, 14.435229], [1.254851, 2.977047, 13.47698], [5.709964, 8.125701, 12.613772], [3.482292, 1.692371, 11.679407], [1.25377, 2.979443, 10.775637], [1.254262, 0.405406, 9.841272], [3.48121, 1.694767, 8.978065], [1.254918, 2.977355, 8.019815], [1.25127, 0.409011, 7.110484], [3.481514, 1.694908, 6.388823], [1.325538, 5.421625, 17.290466], [3.627858, 6.583223, 18.512611], [5.857103, 7.871664, 19.229863], [1.403195, 5.293293, 20.139424], [3.629141, 6.5833, 21.103054], [5.859202, 7.867084, 21.969558], [3.333187, 4.523316, 0.485486], [5.563249, 5.8071, 1.35199], [7.789195, 7.097108, 2.315621], [3.335286, 4.518736, 3.225182], [5.564531, 5.807177, 3.942433], [7.866851, 6.968776, 5.164578], [3.482712, 6.836199, 16.066221], [3.484791, 4.262803, 15.34456], [5.709307, 5.553752, 14.435229], [3.483015, 6.83634, 13.47698], [3.4818, 4.266408, 12.613772], [5.710456, 5.551664, 11.679407], [3.481934, 6.838736, 10.775637], [3.482426, 4.264699, 9.841272], [5.709375, 5.55406, 8.978065], [3.483082, 6.836649, 8.019815], [3.479435, 4.268304, 7.110484], [5.709678, 5.554202, 6.388823], [3.553702, 1.562331, 17.290466], [5.856023, 2.72393, 18.512611], [8.085267, 4.012371, 19.229863], [3.631359, 1.433999, 20.139424], [5.857305, 2.724007, 21.103054], [8.087367, 4.007791, 21.969558], [5.561351, 0.664023, 0.485486], [7.791413, 1.947806, 1.35199], [10.017359, 3.237814, 2.315621], [5.56345, 0.659443, 3.225182], [7.792695, 1.947883, 3.942433], [10.095016, 3.109482, 5.164578], [5.710876, 2.976905, 16.066221], [10.169283, 8.122096, 15.34456], [7.937472, 1.694458, 14.435229], [5.711179, 2.977047, 13.47698], [10.166292, 8.125701, 12.613772], [7.93862, 1.692371, 11.679407], [5.710098, 2.979443, 10.775637], [5.71059, 0.405406, 9.841272], [7.937539, 1.694767, 8.978065], [5.711246, 2.977355, 8.019815], [5.707599, 0.409011, 7.110484], [7.937842, 1.694908, 6.388823], [5.781867, 5.421625, 17.290466], [8.084187, 6.583223, 18.512611], [10.313432, 7.871664, 19.229863], [5.859523, 5.293293, 20.139424], [8.085469, 6.5833, 21.103054], [10.315531, 7.867084, 21.969558], [7.789516, 4.523316, 0.485486], [10.019577, 5.8071, 1.35199], [12.245523, 7.097108, 2.315621], [7.791615, 4.518736, 3.225182], [10.020859, 5.807177, 3.942433], [12.32318, 6.968776, 5.164578], [7.93904, 6.836199, 16.066221], [7.941119, 4.262803, 15.34456], [10.165636, 5.553752, 14.435229], [7.939343, 6.83634, 13.47698], [7.938128, 4.266408, 12.613772], [10.166784, 5.551664, 11.679407], [7.938262, 6.838736, 10.775637], [7.938754, 4.264699, 9.841272], [10.165703, 5.55406, 8.978065], [7.93941, 6.836649, 8.019815], [7.935763, 4.268304, 7.110484], [10.166006, 5.554202, 6.388823]]}, "relaxed_by_dft_angstrom": {"symbols": ["Mo", "Mo", "Mo", "Mo", "Mo", "Mo", "Mo", "Mo", "Mo", "Mo", "Mo", "Mo", "Mo", "Mo", "Mo", "Mo", "Mo", "Mo", "Mo", "Mo", "Mo", "Mo", "Mo", "Mo", "Mo", "Mo", "Mo", "Mo", "Mo", "Mo", "Mo", "Mo", "Mo", "Mo", "Mo", "Mo", "Mo", "Mo", "Mo", "Mo", "Mo", "Mo", "Mo", "Mo", "Mo", "Mo", "Mo", "Mo", "Mo", "Mo", "Mo", "Mo", "Mo", "Mo", "Mo", "Mo", "Mo", "Mo", "Mo", "Mo", "Mo", "Mo", "Mo", "Mo", "Mo", "Mo", "Mo", "Mo", "Mo", "Mo", "Mo", "Mo", "Mo", "Mo", "Mo", "Mo", "Mo", "Mo", "Mo", "Mo", "Mo", "Mo", "Mo", "Mo", "Mo", "Mo", "Mo", "Mo", "Mo", "Mo", "Mo", "Mo", "Mo", "Mo", "Mo", "Mo"], "cell": [[8.912657, 0.0, 0.0], [4.456328, 7.718587, 0.0], [-1.931076, 0.771859, 22.430559]], "positions": [[-0.900266, 1.562659, 17.299248], [1.403379, 2.722577, 18.505559], [3.626514, 4.017454, 19.21225], [-0.82319, 1.432791, 20.157596], [1.39836, 2.728034, 21.085466], [3.630454, 4.008203, 21.99138], [1.105607, 0.66361, 0.463664], [3.337702, 1.943779, 1.369579], [5.559251, 3.239023, 2.297448], [1.109548, 0.654359, 3.242795], [3.332682, 1.949237, 3.949485], [5.636327, 3.109155, 5.155797], [1.253321, 2.978602, 16.075356], [5.714002, 8.118224, 15.353528], [3.479322, 1.69687, 14.428457], [1.25583, 2.973703, 13.498294], [5.709014, 8.126909, 12.601157], [3.481327, 1.693572, 11.690782], [1.254734, 2.978241, 10.764262], [1.255211, 0.404198, 9.853887], [3.480231, 1.69811, 8.95675], [1.256739, 2.974943, 8.026587], [1.250223, 0.412883, 7.101516], [3.48274, 1.693211, 6.379689], [1.327898, 5.421952, 17.299248], [3.631543, 6.58187, 18.505559], [5.854678, 7.876748, 19.21225], [1.404974, 5.292084, 20.157596], [3.626524, 6.587328, 21.085466], [5.858618, 7.867497, 21.99138], [3.333771, 4.522904, 0.463664], [5.565866, 5.803073, 1.369579], [7.787415, 7.098316, 2.297448], [3.337712, 4.513653, 3.242795], [5.560846, 5.80853, 3.949485], [7.864491, 6.968448, 5.155797], [3.481485, 6.837896, 16.075356], [3.485838, 4.258931, 15.353528], [5.707486, 5.556164, 14.428457], [3.483994, 6.832996, 13.498294], [3.48085, 4.267615, 12.601157], [5.709491, 5.552866, 11.690782], [3.482898, 6.837535, 10.764262], [3.483375, 4.263492, 9.853887], [5.708395, 5.557404, 8.95675], [3.484903, 6.834237, 8.026587], [3.478387, 4.272176, 7.101516], [5.710904, 5.552505, 6.379689], [3.556062, 1.562659, 17.299248], [5.859707, 2.722577, 18.505559], [8.082842, 4.017454, 19.21225], [3.633139, 1.432791, 20.157596], [5.854688, 2.728034, 21.085466], [8.086783, 4.008203, 21.99138], [5.561936, 0.66361, 0.463664], [7.79403, 1.943779, 1.369579], [10.01558, 3.239023, 2.297448], [5.565876, 0.654359, 3.242795], [7.789011, 1.949237, 3.949485], [10.092656, 3.109155, 5.155797], [5.70965, 2.978602, 16.075356], [10.17033, 8.118224, 15.353528], [7.935651, 1.69687, 14.428457], [5.712159, 2.973703, 13.498294], [10.165342, 8.126909, 12.601157], [7.937656, 1.693572, 11.690782], [5.711063, 2.978241, 10.764262], [5.71154, 0.404198, 9.853887], [7.936559, 1.69811, 8.95675], [5.713068, 2.974943, 8.026587], [5.706552, 0.412883, 7.101516], [7.939069, 1.693211, 6.379689], [5.784226, 5.421952, 17.299248], [8.087871, 6.58187, 18.505559], [10.311006, 7.876748, 19.21225], [5.861303, 5.292084, 20.157596], [8.082852, 6.587328, 21.085466], [10.314947, 7.867497, 21.99138], [7.7901, 4.522904, 0.463664], [10.022194, 5.803073, 1.369579], [12.243744, 7.098316, 2.297448], [7.79404, 4.513653, 3.242795], [10.017175, 5.80853, 3.949485], [12.32082, 6.968448, 5.155797], [7.937814, 6.837896, 16.075356], [7.942166, 4.258931, 15.353528], [10.163815, 5.556164, 14.428457], [7.940323, 6.832996, 13.498294], [7.937178, 4.267615, 12.601157], [10.16582, 5.552866, 11.690782], [7.939227, 6.837535, 10.764262], [7.939704, 4.263492, 9.853887], [10.164723, 5.557404, 8.95675], [7.941232, 6.834237, 8.026587], [7.934716, 4.272176, 7.101516], [10.167233, 5.552505, 6.379689]]}}, {"cell": "Σ3(111) tilt boundary with one Zn", "site": "in place of one Mo, 0.1 Å from site 1, with like sites only 2.45 Å apart, 11 neighbours at 2.47–3.01 Å and the next at 4.04", "energy_from_the_grain_eV": -0.628, "k_mesh": [5, 5, 2], "energy_eV": -475229.70377397083, "stress_GPa": [[2.6071, -0.0059, 0.0068], [-0.0059, 2.5741, -0.0219], [0.0068, -0.0219, 1.5033]], "total_site_moment_bohr_magnetons": 0.0, "start_made_by": "relaxation in the learned potential PET-OMat", "start_angstrom": {"symbols": ["Mo", "Mo", "Mo", "Mo", "Mo", "Mo", "Mo", "Mo", "Mo", "Mo", "Mo", "Mo", "Mo", "Mo", "Mo", "Mo", "Mo", "Mo", "Mo", "Mo", "Mo", "Mo", "Mo", "Mo", "Mo", "Mo", "Mo", "Mo", "Mo", "Mo", "Mo", "Mo", "Mo", "Mo", "Mo", "Mo", "Mo", "Mo", "Mo", "Mo", "Mo", "Mo", "Mo", "Mo", "Mo", "Mo", "Mo", "Mo", "Mo", "Mo", "Mo", "Mo", "Mo", "Mo", "Mo", "Mo", "Mo", "Mo", "Mo", "Mo", "Mo", "Mo", "Mo", "Mo", "Mo", "Mo", "Mo", "Mo", "Mo", "Mo", "Mo", "Mo", "Mo", "Mo", "Mo", "Mo", "Mo", "Mo", "Mo", "Mo", "Mo", "Mo", "Zn", "Mo", "Mo", "Mo", "Mo", "Mo", "Mo", "Mo", "Mo", "Mo", "Mo", "Mo", "Mo", "Mo"], "cell": [[8.912657, 0.0, 0.0], [4.456328, 7.718587, 0.0], [-1.931076, 0.771859, 22.430559]], "positions": [[-0.898516, 1.565289, 17.307205], [1.414681, 2.724515, 18.514927], [3.638716, 4.018651, 19.223745], [-0.810452, 1.432834, 20.168185], [1.406416, 2.725078, 21.101588], [3.644376, 4.006914, 22.008442], [1.120505, 0.6594, 0.508702], [3.345646, 1.938956, 1.382109], [5.575989, 3.236991, 2.302567], [1.125206, 0.649578, 3.262734], [3.355936, 1.954072, 3.954265], [5.637647, 3.108953, 5.189556], [1.245605, 2.985192, 16.08245], [5.705508, 8.125417, 15.355796], [3.470888, 1.704249, 14.430434], [1.247169, 2.981522, 13.499495], [5.699352, 8.135145, 12.601017], [3.471974, 1.702891, 11.690449], [1.245074, 2.991745, 10.758852], [1.243573, 0.415643, 9.854017], [3.470363, 1.711722, 8.954785], [1.246024, 2.99614, 8.01711], [1.236916, 0.427219, 7.116187], [3.46857, 1.688301, 6.380406], [1.330177, 5.424572, 17.304683], [3.64311, 6.583976, 18.515191], [5.867939, 7.877372, 19.225862], [1.418881, 5.291534, 20.169538], [3.639144, 6.592059, 21.101441], [5.869829, 7.867764, 22.001843], [3.352588, 4.518454, 0.479015], [5.580333, 5.806901, 1.383223], [7.840549, 7.073437, 2.344774], [3.377802, 4.500661, 3.267646], [5.572996, 5.80024, 3.957151], [7.869685, 6.961622, 5.195931], [3.473134, 6.843644, 16.082415], [3.478603, 4.265358, 15.357435], [5.698777, 5.562666, 14.430418], [3.475092, 6.840203, 13.499944], [3.471306, 4.275693, 12.599852], [5.699325, 5.560543, 11.690038], [3.470055, 6.844026, 10.759083], [3.469819, 4.274295, 9.84798], [5.696851, 5.563506, 8.953474], [3.46767, 6.838666, 8.023098], [3.441342, 4.296083, 7.072964], [5.704761, 5.571573, 6.384509], [3.557741, 1.566441, 17.305052], [5.871303, 2.724521, 18.515671], [8.094813, 4.019675, 19.224599], [3.645678, 1.43462, 20.169756], [5.871976, 2.724931, 21.102282], [8.100118, 4.002385, 22.001467], [5.575541, 0.666218, 0.480812], [7.814252, 1.940163, 1.384039], [10.029096, 3.271221, 2.33723], [5.575745, 0.674624, 3.265961], [7.791146, 1.953558, 3.954716], [10.096755, 3.087712, 5.176846], [5.701616, 2.984985, 16.08346], [10.163664, 8.125296, 15.356847], [7.926887, 1.703959, 14.431498], [5.70327, 2.981503, 13.500196], [10.156445, 8.134485, 12.600577], [7.927384, 1.702452, 11.691475], [5.700394, 2.987913, 10.763516], [5.701595, 0.411112, 9.853965], [7.92473, 1.710662, 8.956829], [5.701274, 2.98681, 8.022636], [5.697506, 0.41206, 7.106192], [7.931032, 1.693327, 6.380211], [5.785346, 5.424785, 17.304664], [8.099533, 6.583582, 18.504286], [10.322011, 7.877508, 19.225501], [5.87285, 5.29143, 20.170089], [8.095696, 6.586477, 21.084017], [10.331259, 7.868524, 22.001954], [7.799875, 4.519156, 0.48019], [10.037092, 5.798308, 1.316106], [12.222317, 7.075721, 2.341744], [7.787246, 4.510191, 3.276773], [10.043689, 5.801497, 3.849013], [12.325926, 6.96249, 5.183173], [7.930282, 6.84424, 16.075929], [7.934945, 4.264762, 15.3572], [10.155382, 5.562763, 14.428011], [7.931475, 6.840426, 13.496805], [7.92833, 4.275321, 12.600019], [10.156472, 5.560951, 11.688152], [7.931198, 6.844958, 10.759499], [7.93218, 4.273639, 9.850864], [10.152698, 5.567775, 8.932732], [7.933275, 6.841133, 8.029016], [7.944611, 4.29063, 7.085459], [10.14664, 5.579018, 6.291331]]}, "relaxed_by_dft_angstrom": {"symbols": ["Mo", "Mo", "Mo", "Mo", "Mo", "Mo", "Mo", "Mo", "Mo", "Mo", "Mo", "Mo", "Mo", "Mo", "Mo", "Mo", "Mo", "Mo", "Mo", "Mo", "Mo", "Mo", "Mo", "Mo", "Mo", "Mo", "Mo", "Mo", "Mo", "Mo", "Mo", "Mo", "Mo", "Mo", "Mo", "Mo", "Mo", "Mo", "Mo", "Mo", "Mo", "Mo", "Mo", "Mo", "Mo", "Mo", "Mo", "Mo", "Mo", "Mo", "Mo", "Mo", "Mo", "Mo", "Mo", "Mo", "Mo", "Mo", "Mo", "Mo", "Mo", "Mo", "Mo", "Mo", "Mo", "Mo", "Mo", "Mo", "Mo", "Mo", "Mo", "Mo", "Mo", "Mo", "Mo", "Mo", "Mo", "Mo", "Mo", "Mo", "Mo", "Mo", "Zn", "Mo", "Mo", "Mo", "Mo", "Mo", "Mo", "Mo", "Mo", "Mo", "Mo", "Mo", "Mo", "Mo"], "cell": [[8.912657, 0.0, 0.0], [4.456328, 7.718587, 0.0], [-1.931076, 0.771859, 22.430559]], "positions": [[-0.899866, 1.567348, 17.300222], [1.411511, 2.725861, 18.518464], [3.636167, 4.021708, 19.231607], [-0.813821, 1.439178, 20.171465], [1.403725, 2.734866, 21.105953], [3.639999, 4.015336, 22.016596], [1.116637, 0.666426, 0.516543], [3.330633, 1.940359, 1.38896], [5.570252, 3.246396, 2.295139], [1.115417, 0.66347, 3.315538], [3.35562, 1.977734, 3.957035], [5.634658, 3.117524, 5.181831], [1.247819, 2.980079, 16.085145], [5.708899, 8.120344, 15.353279], [3.472125, 1.70009, 14.428631], [1.250561, 2.976489, 13.498786], [5.701208, 8.130316, 12.600217], [3.476262, 1.69548, 11.687021], [1.24728, 2.986555, 10.759064], [1.246459, 0.408967, 9.851506], [3.47104, 1.703183, 8.955283], [1.253, 2.98644, 8.004304], [1.241563, 0.415293, 7.112019], [3.476153, 1.662004, 6.374881], [1.329745, 5.424815, 17.299988], [3.641674, 6.590302, 18.51806], [5.86402, 7.882267, 19.239015], [1.416612, 5.296724, 20.16611], [3.634143, 6.595769, 21.104313], [5.862541, 7.876287, 21.997671], [3.344876, 4.531202, 0.476865], [5.576125, 5.830142, 1.390044], [7.836541, 7.086064, 2.365289], [3.370384, 4.515043, 3.260127], [5.563901, 5.803107, 3.961107], [7.898934, 6.947693, 5.211585], [3.475687, 6.839612, 16.08396], [3.480797, 4.260793, 15.35664], [5.700246, 5.558659, 14.428076], [3.478883, 6.834823, 13.49925], [3.475126, 4.270359, 12.599654], [5.703342, 5.553873, 11.685954], [3.471727, 6.839251, 10.759325], [3.47106, 4.265908, 9.847518], [5.700794, 5.558514, 8.954912], [3.473482, 6.824955, 8.016297], [3.458125, 4.276903, 7.063126], [5.718514, 5.565076, 6.382025], [3.558599, 1.565544, 17.304809], [5.869299, 2.727794, 18.519032], [8.091142, 4.022564, 19.234402], [3.642715, 1.439626, 20.167493], [5.866968, 2.733419, 21.107028], [8.097336, 4.008828, 21.999997], [5.569127, 0.670756, 0.47649], [7.81673, 1.943556, 1.388691], [10.021841, 3.282051, 2.342638], [5.565397, 0.691617, 3.281234], [7.77855, 1.974818, 3.953833], [10.097391, 3.119512, 5.174649], [5.704482, 2.979908, 16.084141], [10.165519, 8.120632, 15.351546], [7.930523, 1.699126, 14.430453], [5.705246, 2.977778, 13.498755], [10.158854, 8.131796, 12.601819], [7.92976, 1.695812, 11.688708], [5.703015, 2.982355, 10.757103], [5.706587, 0.400992, 9.851905], [7.932361, 1.702148, 8.958203], [5.706041, 2.974501, 8.022704], [5.706189, 0.407028, 7.112689], [7.938264, 1.67476, 6.372769], [5.786625, 5.424539, 17.304234], [8.096566, 6.587629, 18.50295], [10.319797, 7.882994, 19.235496], [5.869471, 5.297105, 20.167889], [8.092326, 6.592421, 21.085425], [10.330705, 7.875663, 21.998872], [7.796967, 4.53305, 0.476701], [10.026834, 5.815116, 1.293718], [12.214709, 7.090862, 2.352753], [7.777173, 4.525365, 3.278452], [10.043458, 5.80548, 3.810086], [12.300689, 6.951691, 5.189191], [7.933345, 6.839135, 16.071716], [7.937232, 4.259914, 15.353733], [10.158781, 5.557576, 14.426566], [7.933476, 6.835303, 13.495307], [7.928791, 4.269879, 12.600657], [10.159352, 5.555589, 11.683422], [7.934968, 6.839383, 10.760473], [7.939433, 4.264399, 9.849559], [10.158657, 5.556589, 8.939633], [7.941077, 6.827894, 8.027139], [7.943248, 4.271041, 7.083719], [10.151025, 5.572059, 6.265707]]}}, {"cell": "Σ3(111) tilt boundary with one Zn", "site": "in place of one Mo, 0.0 Å from site 3, 14 neighbours at 2.78–3.32 Å and the next at 4.43", "energy_from_the_grain_eV": -0.5, "k_mesh": [5, 5, 2], "energy_eV": -475229.57978412876, "stress_GPa": [[2.2061, 0.0134, 0.0399], [0.0134, 2.1804, -0.0969], [0.0399, -0.0969, 1.1314]], "total_site_moment_bohr_magnetons": 0.0, "start_made_by": "relaxation in the learned potential PET-OMat", "start_angstrom": {"symbols": ["Mo", "Mo", "Mo", "Mo", "Mo", "Mo", "Mo", "Mo", "Mo", "Mo", "Mo", "Mo", "Mo", "Mo", "Mo", "Mo", "Mo", "Mo", "Mo", "Mo", "Mo", "Mo", "Mo", "Mo", "Mo", "Mo", "Mo", "Mo", "Mo", "Mo", "Mo", "Mo", "Mo", "Mo", "Mo", "Mo", "Mo", "Mo", "Mo", "Mo", "Mo", "Mo", "Mo", "Mo", "Mo", "Mo", "Mo", "Mo", "Zn", "Mo", "Mo", "Mo", "Mo", "Mo", "Mo", "Mo", "Mo", "Mo", "Mo", "Mo", "Mo", "Mo", "Mo", "Mo", "Mo", "Mo", "Mo", "Mo", "Mo", "Mo", "Mo", "Mo", "Mo", "Mo", "Mo", "Mo", "Mo", "Mo", "Mo", "Mo", "Mo", "Mo", "Mo", "Mo", "Mo", "Mo", "Mo", "Mo", "Mo", "Mo", "Mo", "Mo", "Mo", "Mo", "Mo", "Mo"], "cell": [[8.912657, 0.0, 0.0], [4.456328, 7.718587, 0.0], [-1.931076, 0.771859, 22.430559]], "positions": [[-0.894415, 1.546734, 17.309699], [1.388286, 2.711766, 18.540057], [3.655273, 3.978187, 19.157187], [-0.793003, 1.39988, 20.172959], [1.420281, 2.715237, 21.080896], [3.660323, 3.985111, 21.983879], [1.133931, 0.642953, 0.461199], [3.364524, 1.929147, 1.369069], [5.586223, 3.222058, 2.295569], [1.135095, 0.64182, 3.241274], [3.356847, 1.938136, 3.949926], [5.638996, 3.110792, 5.15931], [1.221387, 3.022083, 16.100567], [5.693687, 8.151228, 15.386212], [3.456681, 1.719948, 14.447785], [1.228132, 2.999356, 13.513526], [5.689579, 8.153726, 12.613414], [3.459385, 1.713506, 11.706377], [1.231928, 2.998429, 10.777637], [1.236009, 0.424585, 9.865058], [3.459491, 1.716733, 8.962873], [1.23585, 2.992258, 8.035401], [1.231829, 0.429211, 7.110524], [3.463455, 1.708779, 6.387], [1.346492, 5.432747, 17.303579], [3.655893, 6.568627, 18.501185], [5.895236, 7.85897, 19.183057], [1.448374, 5.274739, 20.16594], [3.659181, 6.56263, 21.071629], [5.892991, 7.851271, 21.987542], [3.365537, 4.507962, 0.461485], [5.593078, 5.78748, 1.367241], [7.816539, 7.085415, 2.295729], [3.363893, 4.502483, 3.24055], [5.585877, 5.796425, 3.949701], [7.866522, 6.96871, 5.159129], [3.459844, 6.857914, 16.089861], [3.461369, 4.286921, 15.36941], [5.669571, 5.587458, 14.420875], [3.45503, 6.862385, 13.521123], [3.455998, 4.284299, 12.609822], [5.682962, 5.576369, 11.702528], [3.460411, 6.85837, 10.777305], [3.462083, 4.279888, 9.864752], [5.687198, 5.575717, 8.964756], [3.46442, 6.851458, 8.037383], [3.460163, 4.288234, 7.11027], [5.691219, 5.568688, 6.387117], [3.585773, 1.578158, 17.302873], [5.921893, 2.697609, 18.507187], [8.103688, 4.014959, 19.195727], [3.662957, 1.416966, 20.148621], [5.887134, 2.715927, 21.080765], [8.114053, 3.992845, 21.986873], [5.589211, 0.648325, 0.458358], [7.820871, 1.929548, 1.367115], [10.042308, 3.224886, 2.295531], [5.592097, 0.6422, 3.246969], [7.814416, 1.938578, 3.950781], [10.095014, 3.110166, 5.158583], [5.698993, 3.038133, 16.077313], [10.126932, 8.151763, 15.420369], [7.908798, 1.709135, 14.439863], [5.695674, 2.997657, 13.512367], [10.136916, 8.152837, 12.619055], [7.914846, 1.710809, 11.702917], [5.689781, 2.99811, 10.777417], [5.688319, 0.424505, 9.865266], [7.915933, 1.715879, 8.965995], [5.693055, 2.992274, 8.035869], [5.688439, 0.42895, 7.110351], [7.919226, 1.708358, 6.387095], [5.771093, 5.437514, 17.294877], [8.133992, 6.547867, 18.491434], [10.344258, 7.856308, 19.207952], [5.879768, 5.277989, 20.155094], [8.111181, 6.565339, 21.079901], [10.338814, 7.851738, 21.992391], [7.815105, 4.508443, 0.460846], [10.048645, 5.787728, 1.366963], [12.268022, 7.085612, 2.296808], [7.819279, 4.502104, 3.23913], [10.041309, 5.795657, 3.951042], [12.323591, 6.968851, 5.159575], [7.892394, 6.820284, 16.053083], [7.930516, 4.269772, 15.377593], [10.147595, 5.591161, 14.431446], [7.917661, 6.848096, 13.511903], [7.915324, 4.287813, 12.614494], [10.146244, 5.576692, 11.70239], [7.917413, 6.857185, 10.775832], [7.918408, 4.282335, 9.864866], [10.144822, 5.575601, 8.965583], [7.921115, 6.851058, 8.03639], [7.916585, 4.288086, 7.111122], [10.148095, 5.568549, 6.387577]]}, "relaxed_by_dft_angstrom": {"symbols": ["Mo", "Mo", "Mo", "Mo", "Mo", "Mo", "Mo", "Mo", "Mo", "Mo", "Mo", "Mo", "Mo", "Mo", "Mo", "Mo", "Mo", "Mo", "Mo", "Mo", "Mo", "Mo", "Mo", "Mo", "Mo", "Mo", "Mo", "Mo", "Mo", "Mo", "Mo", "Mo", "Mo", "Mo", "Mo", "Mo", "Mo", "Mo", "Mo", "Mo", "Mo", "Mo", "Mo", "Mo", "Mo", "Mo", "Mo", "Mo", "Zn", "Mo", "Mo", "Mo", "Mo", "Mo", "Mo", "Mo", "Mo", "Mo", "Mo", "Mo", "Mo", "Mo", "Mo", "Mo", "Mo", "Mo", "Mo", "Mo", "Mo", "Mo", "Mo", "Mo", "Mo", "Mo", "Mo", "Mo", "Mo", "Mo", "Mo", "Mo", "Mo", "Mo", "Mo", "Mo", "Mo", "Mo", "Mo", "Mo", "Mo", "Mo", "Mo", "Mo", "Mo", "Mo", "Mo", "Mo"], "cell": [[8.912657, 0.0, 0.0], [4.456328, 7.718587, 0.0], [-1.931076, 0.771859, 22.430559]], "positions": [[-0.897635, 1.548554, 17.293562], [1.379763, 2.736344, 18.550028], [3.646155, 3.981258, 19.183296], [-0.80297, 1.407336, 20.16222], [1.410312, 2.726034, 21.092977], [3.652627, 3.992279, 21.986224], [1.127493, 0.648174, 0.470303], [3.357212, 1.935904, 1.372583], [5.581611, 3.223843, 2.297912], [1.13034, 0.643055, 3.246322], [3.354769, 1.939719, 3.952062], [5.638018, 3.113854, 5.159778], [1.220755, 3.003259, 16.09453], [5.712989, 8.138677, 15.380784], [3.463916, 1.70946, 14.450782], [1.230081, 2.992884, 13.505899], [5.696847, 8.144247, 12.61244], [3.464008, 1.707522, 11.700243], [1.235379, 2.99407, 10.773439], [1.241151, 0.422046, 9.862972], [3.462589, 1.713594, 8.962265], [1.23675, 2.99248, 8.034461], [1.232248, 0.428231, 7.104549], [3.465253, 1.709544, 6.387581], [1.348333, 5.43536, 17.301059], [3.653673, 6.570071, 18.50605], [5.892131, 7.876981, 19.195011], [1.436316, 5.29135, 20.160924], [3.65229, 6.57361, 21.071759], [5.886782, 7.861352, 21.988065], [3.36051, 4.517849, 0.46937], [5.586995, 5.7946, 1.363706], [7.813994, 7.091175, 2.299586], [3.359724, 4.505331, 3.244872], [5.587555, 5.793915, 3.948741], [7.865185, 6.971075, 5.159754], [3.463261, 6.854424, 16.088076], [3.471134, 4.272094, 15.371379], [5.67643, 5.576326, 14.43133], [3.464697, 6.852535, 13.523378], [3.463475, 4.274951, 12.610645], [5.687173, 5.570032, 11.696017], [3.464739, 6.853337, 10.77984], [3.465372, 4.274435, 9.862184], [5.689502, 5.572616, 8.962185], [3.465564, 6.851862, 8.041247], [3.46156, 4.289946, 7.104696], [5.691299, 5.571291, 6.384909], [3.580527, 1.573761, 17.301101], [5.908837, 2.72311, 18.519596], [8.099504, 4.016091, 19.212737], [3.654369, 1.425128, 20.13915], [5.885257, 2.727037, 21.092054], [8.108378, 3.999523, 21.991898], [5.5839, 0.654832, 0.466961], [7.816883, 1.936064, 1.370339], [10.039724, 3.22839, 2.297048], [5.58769, 0.644659, 3.246474], [7.812871, 1.941251, 3.951379], [10.093777, 3.113811, 5.15877], [5.718472, 3.011836, 16.066812], [10.130464, 8.144324, 15.397503], [7.918498, 1.703438, 14.435302], [5.70733, 2.991789, 13.501193], [10.143043, 8.143863, 12.613223], [7.921501, 1.702664, 11.696017], [5.69398, 2.994139, 10.771285], [5.689798, 0.422069, 9.864297], [7.919141, 1.711742, 8.963242], [5.69519, 2.992915, 8.035206], [5.689498, 0.428403, 7.104087], [7.920153, 1.707691, 6.385783], [5.771669, 5.433288, 17.311663], [8.111119, 6.55364, 18.497651], [10.331406, 7.867343, 19.210471], [5.87719, 5.286431, 20.156682], [8.102882, 6.566784, 21.088012], [10.33125, 7.861698, 21.990429], [7.808502, 4.516752, 0.469749], [10.043615, 5.792673, 1.369561], [12.264236, 7.090146, 2.302382], [7.815966, 4.504694, 3.241864], [10.039298, 5.797063, 3.95269], [12.324701, 6.970114, 5.162354], [7.918032, 6.805034, 16.042134], [7.932692, 4.263912, 15.365162], [10.157348, 5.574113, 14.432429], [7.925974, 6.833934, 13.500857], [7.920003, 4.280665, 12.608571], [10.153991, 5.569018, 11.696555], [7.920971, 6.852181, 10.769523], [7.9218, 4.279013, 9.862797], [10.148795, 5.572429, 8.963442], [7.922276, 6.850354, 8.037147], [7.917428, 4.287745, 7.107599], [10.149923, 5.570737, 6.387739]]}}, {"cell": "Σ3(111) tilt boundary with one Zn", "site": "interstitial, 11 neighbours at 2.34–2.90 Å and the next at 3.88", "energy_from_the_grain_eV": -0.355, "k_mesh": [5, 5, 2], "energy_eV": -480196.8721278393, "stress_GPa": [[0.8773, 0.0052, 0.2301], [0.0052, 0.8844, -0.3097], [0.2301, -0.3097, -2.3903]], "total_site_moment_bohr_magnetons": 0.0, "start_made_by": "relaxation in the learned potential PET-OMat", "start_angstrom": {"symbols": ["Mo", "Mo", "Mo", "Mo", "Mo", "Mo", "Mo", "Mo", "Mo", "Mo", "Mo", "Mo", "Mo", "Mo", "Mo", "Mo", "Mo", "Mo", "Mo", "Mo", "Mo", "Mo", "Mo", "Mo", "Mo", "Mo", "Mo", "Mo", "Mo", "Mo", "Mo", "Mo", "Mo", "Mo", "Mo", "Mo", "Mo", "Mo", "Mo", "Mo", "Mo", "Mo", "Mo", "Mo", "Mo", "Mo", "Mo", "Mo", "Mo", "Mo", "Mo", "Mo", "Mo", "Mo", "Mo", "Mo", "Mo", "Mo", "Mo", "Mo", "Mo", "Mo", "Mo", "Mo", "Mo", "Mo", "Mo", "Mo", "Mo", "Mo", "Mo", "Mo", "Mo", "Mo", "Mo", "Mo", "Mo", "Mo", "Mo", "Mo", "Mo", "Mo", "Mo", "Mo", "Mo", "Mo", "Mo", "Mo", "Mo", "Mo", "Mo", "Mo", "Mo", "Mo", "Mo", "Mo", "Zn"], "cell": [[8.912657, 0.0, 0.0], [4.456328, 7.718587, 0.0], [-1.931076, 0.771859, 22.430559]], "positions": [[-0.836258, 1.61427, 17.309174], [1.379216, 2.799014, 18.527172], [3.612593, 4.085489, 19.245202], [-0.810541, 1.512201, 20.244046], [1.385301, 2.791894, 21.118952], [3.622323, 4.073963, 22.036242], [1.102025, 0.730213, 0.521207], [3.326952, 2.005025, 1.40562], [5.548407, 3.299789, 2.335054], [1.103679, 0.714078, 3.288022], [3.325171, 2.009316, 3.972242], [5.632586, 3.125025, 5.166969], [1.270671, 2.931459, 16.067332], [5.72435, 8.075843, 15.324958], [3.465092, 1.675659, 14.350743], [1.264422, 2.939819, 13.476625], [5.717404, 8.085332, 12.56673], [3.480185, 1.665772, 11.646677], [1.261556, 2.945966, 10.737022], [1.261567, 0.373552, 9.827094], [3.482941, 1.670425, 8.934254], [1.261172, 2.945674, 8.011469], [1.253579, 0.38688, 7.08363], [3.484951, 1.667623, 6.378591], [1.332496, 5.349661, 17.329611], [3.595379, 6.660165, 18.516408], [5.838798, 7.942557, 19.238612], [1.392154, 5.328442, 20.248155], [3.645227, 6.633424, 21.143905], [5.84637, 7.927324, 22.034653], [3.322685, 4.576956, 0.521202], [5.565689, 5.858667, 1.414349], [7.777512, 7.160523, 2.334583], [3.329098, 4.569243, 3.287213], [5.55787, 5.866309, 3.97645], [7.861291, 6.98439, 5.16709], [3.491351, 6.802459, 16.035868], [3.499684, 4.223455, 15.329267], [5.723114, 5.51269, 14.414423], [3.518076, 6.783407, 13.443546], [3.49441, 4.236382, 12.567297], [5.717443, 5.519181, 11.651231], [3.498194, 6.800194, 10.723899], [3.489041, 4.231646, 9.827396], [5.714155, 5.527421, 8.936566], [3.492086, 6.803184, 8.007514], [3.481279, 4.245861, 7.08358], [5.714128, 5.525971, 6.380188], [3.479621, 1.627171, 17.274515], [5.844836, 2.786526, 18.553971], [8.061721, 4.086656, 19.25202], [3.592875, 1.513032, 20.236609], [5.841006, 2.823396, 21.150755], [8.068637, 4.075086, 22.037645], [5.543217, 0.73012, 0.51995], [7.782847, 2.017204, 1.416928], [10.006918, 3.299441, 2.33602], [5.554413, 0.713561, 3.287716], [7.780434, 2.015325, 3.977407], [10.091031, 3.124366, 5.168163], [5.719458, 2.921329, 16.075395], [10.172947, 8.094834, 14.942908], [7.969618, 1.677511, 14.357556], [5.722016, 2.973678, 13.449704], [10.173278, 8.092915, 12.451116], [7.953899, 1.666231, 11.647544], [5.718207, 2.956225, 10.726407], [5.717415, 0.37343, 9.804756], [7.944439, 1.670914, 8.935087], [5.717788, 2.948343, 8.006359], [5.708748, 0.387636, 7.081961], [7.944274, 1.666524, 6.380748], [5.780379, 5.436759, 17.303626], [8.085214, 6.653494, 18.539918], [10.307225, 7.931451, 19.643137], [5.842099, 5.364614, 20.183587], [8.041191, 6.635974, 21.148046], [10.302612, 7.931108, 22.15792], [7.778791, 4.58563, 0.514964], [10.000385, 5.858807, 1.416053], [12.234126, 7.159348, 2.365719], [7.784943, 4.571827, 3.285828], [10.003261, 5.865965, 3.976955], [12.318583, 6.983008, 5.167997], [7.960606, 6.811708, 16.06057], [7.953387, 4.221848, 15.339108], [10.171872, 5.489462, 14.36212], [7.922626, 6.782188, 13.447805], [7.942104, 4.235575, 12.569246], [10.172975, 5.509277, 11.648088], [7.93746, 6.79985, 10.725764], [7.946233, 4.231941, 9.827811], [10.169576, 5.524656, 8.935337], [7.94334, 6.803029, 8.006548], [7.937893, 4.246076, 7.082047], [10.171985, 5.525359, 6.380728], [5.769632, 0.288041, 17.297539]]}, "relaxed_by_dft_angstrom": {"symbols": ["Mo", "Mo", "Mo", "Mo", "Mo", "Mo", "Mo", "Mo", "Mo", "Mo", "Mo", "Mo", "Mo", "Mo", "Mo", "Mo", "Mo", "Mo", "Mo", "Mo", "Mo", "Mo", "Mo", "Mo", "Mo", "Mo", "Mo", "Mo", "Mo", "Mo", "Mo", "Mo", "Mo", "Mo", "Mo", "Mo", "Mo", "Mo", "Mo", "Mo", "Mo", "Mo", "Mo", "Mo", "Mo", "Mo", "Mo", "Mo", "Mo", "Mo", "Mo", "Mo", "Mo", "Mo", "Mo", "Mo", "Mo", "Mo", "Mo", "Mo", "Mo", "Mo", "Mo", "Mo", "Mo", "Mo", "Mo", "Mo", "Mo", "Mo", "Mo", "Mo", "Mo", "Mo", "Mo", "Mo", "Mo", "Mo", "Mo", "Mo", "Mo", "Mo", "Mo", "Mo", "Mo", "Mo", "Mo", "Mo", "Mo", "Mo", "Mo", "Mo", "Mo", "Mo", "Mo", "Mo", "Zn"], "cell": [[8.912657, 0.0, 0.0], [4.456328, 7.718587, 0.0], [-1.931076, 0.771859, 22.430559]], "positions": [[-0.842061, 1.611607, 17.309555], [1.365326, 2.812988, 18.534492], [3.596719, 4.086069, 19.26496], [-0.826333, 1.516581, 20.2467], [1.378205, 2.801297, 21.136056], [3.616303, 4.08405, 22.042789], [1.092599, 0.738483, 0.531778], [3.320144, 2.013294, 1.411843], [5.542074, 3.306336, 2.346895], [1.096507, 0.717873, 3.298218], [3.319414, 2.015932, 3.978616], [5.633202, 3.126399, 5.167182], [1.283817, 2.91643, 16.058952], [5.733391, 8.077895, 15.310564], [3.482452, 1.659286, 14.344835], [1.27282, 2.932819, 13.4575], [5.724025, 8.077177, 12.560331], [3.488858, 1.657427, 11.636845], [1.267082, 2.939372, 10.733366], [1.265924, 0.368601, 9.820527], [3.487421, 1.667292, 8.931893], [1.263733, 2.941905, 8.002268], [1.256746, 0.383469, 7.076759], [3.48895, 1.663215, 6.380408], [1.325963, 5.365021, 17.320028], [3.587235, 6.672435, 18.519677], [5.830685, 7.958704, 19.263864], [1.384282, 5.350085, 20.247977], [3.640778, 6.638148, 21.15527], [5.839555, 7.936157, 22.042596], [3.315901, 4.589658, 0.533616], [5.555925, 5.867883, 1.416806], [7.772319, 7.170535, 2.345687], [3.322173, 4.573518, 3.298932], [5.556375, 5.871046, 3.979529], [7.861149, 6.985152, 5.16897], [3.498955, 6.788435, 16.028039], [3.499112, 4.210069, 15.315864], [5.731604, 5.502349, 14.411485], [3.526079, 6.777366, 13.432378], [3.501653, 4.228484, 12.560678], [5.723404, 5.512867, 11.638408], [3.501837, 6.795473, 10.722331], [3.493539, 4.226833, 9.820615], [5.718674, 5.523093, 8.929905], [3.494921, 6.799085, 8.001311], [3.483398, 4.241182, 7.074673], [5.714821, 5.524072, 6.378192], [3.490985, 1.613087, 17.291622], [5.83071, 2.792505, 18.55908], [8.060148, 4.089169, 19.272702], [3.58661, 1.521965, 20.243982], [5.835287, 2.831293, 21.161285], [8.061014, 4.084889, 22.042487], [5.538638, 0.738935, 0.530574], [7.777565, 2.019296, 1.421177], [10.002399, 3.30637, 2.346633], [5.548023, 0.71849, 3.296899], [7.775914, 2.020753, 3.985924], [10.087082, 3.128492, 5.164165], [5.733392, 2.909604, 16.067529], [10.181832, 8.084002, 14.954423], [7.972154, 1.664034, 14.348184], [5.7282, 2.969412, 13.439653], [10.180397, 8.08547, 12.463661], [7.957913, 1.658336, 11.637451], [5.722374, 2.94919, 10.724484], [5.721491, 0.368529, 9.801989], [7.947051, 1.668064, 8.934063], [5.721231, 2.944614, 7.998458], [5.710825, 0.383117, 7.073221], [7.947627, 1.658549, 6.384711], [5.782289, 5.43644, 17.30081], [8.070184, 6.671997, 18.544585], [10.296741, 7.938478, 19.634701], [5.833992, 5.374369, 20.184463], [8.034302, 6.640816, 21.158679], [10.295865, 7.94117, 22.136381], [7.772349, 4.595228, 0.531846], [9.999239, 5.867789, 1.419081], [12.22923, 7.165492, 2.371004], [7.779959, 4.576605, 3.295692], [9.997534, 5.873081, 3.982921], [12.318417, 6.983244, 5.171122], [7.973899, 6.790123, 16.053316], [7.970549, 4.208367, 15.321331], [10.180328, 5.482937, 14.349894], [7.927255, 6.775518, 13.437306], [7.948066, 4.227701, 12.56048], [10.178973, 5.505159, 11.637314], [7.943275, 6.795979, 10.723733], [7.950559, 4.227013, 9.819566], [10.172481, 5.520997, 8.9338], [7.946604, 6.79842, 7.999007], [7.940267, 4.242061, 7.068096], [10.177865, 5.522275, 6.381759], [5.778276, 0.289374, 17.294327]]}}, {"cell": "Σ3(111) tilt boundary with one Zn", "site": "in place of one Mo, 0.1 Å from site 2, 13 neighbours at 2.70–3.23 Å and the next at 3.83", "energy_from_the_grain_eV": -0.165, "k_mesh": [5, 5, 2], "energy_eV": -475229.2458479109, "stress_GPa": [[2.2065, 0.0132, 0.1162], [0.0132, 2.2074, -0.1248], [0.1162, -0.1248, 0.9134]], "total_site_moment_bohr_magnetons": 0.0, "start_made_by": "relaxation in the learned potential PET-OMat", "start_angstrom": {"symbols": ["Mo", "Mo", "Mo", "Mo", "Mo", "Mo", "Mo", "Mo", "Mo", "Mo", "Mo", "Mo", "Mo", "Mo", "Mo", "Mo", "Mo", "Mo", "Mo", "Mo", "Mo", "Mo", "Mo", "Mo", "Mo", "Mo", "Mo", "Mo", "Mo", "Mo", "Mo", "Mo", "Mo", "Mo", "Mo", "Mo", "Mo", "Mo", "Mo", "Mo", "Mo", "Mo", "Mo", "Mo", "Mo", "Mo", "Mo", "Mo", "Mo", "Mo", "Mo", "Mo", "Mo", "Mo", "Mo", "Mo", "Mo", "Mo", "Mo", "Mo", "Mo", "Mo", "Mo", "Mo", "Mo", "Mo", "Mo", "Mo", "Mo", "Mo", "Mo", "Mo", "Mo", "Mo", "Mo", "Mo", "Mo", "Mo", "Mo", "Mo", "Mo", "Zn", "Mo", "Mo", "Mo", "Mo", "Mo", "Mo", "Mo", "Mo", "Mo", "Mo", "Mo", "Mo", "Mo", "Mo"], "cell": [[8.912657, 0.0, 0.0], [4.456328, 7.718587, 0.0], [-1.931076, 0.771859, 22.430559]], "positions": [[-0.89772, 1.566231, 17.307095], [1.411989, 2.72807, 18.513525], [3.635219, 4.022409, 19.223081], [-0.818776, 1.435159, 20.168869], [1.407521, 2.73266, 21.096293], [3.634684, 4.008714, 22.00476], [1.112017, 0.665023, 0.469296], [3.34845, 1.947806, 1.379687], [5.550026, 3.230047, 2.302608], [1.106511, 0.645458, 3.246943], [3.346438, 1.950008, 3.959069], [5.644561, 3.119102, 5.135819], [1.247342, 2.982368, 16.082097], [5.708289, 8.121812, 15.358973], [3.472791, 1.700154, 14.433187], [1.249498, 2.976892, 13.502216], [5.70281, 8.130251, 12.604281], [3.47441, 1.696996, 11.692648], [1.247416, 2.98197, 10.765593], [1.24755, 0.40844, 9.854533], [3.472979, 1.701236, 8.957402], [1.250146, 2.978773, 8.025249], [1.242318, 0.421742, 7.101809], [3.4773, 1.693563, 6.378924], [1.329501, 5.424161, 17.306242], [3.646156, 6.584697, 18.513796], [5.863581, 7.882203, 19.22356], [1.41397, 5.302221, 20.168793], [3.629412, 6.595077, 21.091371], [5.868474, 7.878174, 22.004624], [3.343912, 4.530066, 0.469998], [5.598429, 5.793599, 1.381565], [7.798303, 7.125597, 2.303211], [3.350433, 4.531916, 3.24697], [5.550747, 5.82224, 3.967149], [7.865919, 6.952396, 5.128115], [3.473717, 6.842004, 16.082495], [3.48004, 4.262482, 15.358486], [5.700919, 5.559839, 14.433767], [3.477465, 6.83671, 13.502321], [3.474549, 4.270753, 12.604497], [5.702634, 5.556499, 11.693819], [3.475403, 6.841759, 10.767992], [3.475752, 4.267871, 9.855312], [5.699521, 5.56239, 8.959319], [3.474846, 6.842619, 8.024605], [3.469613, 4.27164, 7.104599], [5.691728, 5.562172, 6.391654], [3.557265, 1.566067, 17.307321], [5.868042, 2.733801, 18.512833], [8.092134, 4.022216, 19.223511], [3.646829, 1.434847, 20.168585], [5.863724, 2.726438, 21.089598], [8.102103, 4.008947, 22.005197], [5.576106, 0.665057, 0.469567], [7.803811, 1.975038, 1.380556], [10.048294, 3.22946, 2.302007], [5.596145, 0.644158, 3.250564], [7.804195, 1.932767, 3.948842], [10.100411, 3.110443, 5.140528], [5.703611, 2.981927, 16.08055], [10.16492, 8.121972, 15.358831], [7.929694, 1.699941, 14.433216], [5.705842, 2.977022, 13.501942], [10.158475, 8.130556, 12.60362], [7.930734, 1.697191, 11.692614], [5.70423, 2.981788, 10.765097], [5.704137, 0.408139, 9.854161], [7.929406, 1.702581, 8.955123], [5.704371, 2.97895, 8.024897], [5.700223, 0.419623, 7.101102], [7.930859, 1.705063, 6.369472], [5.786722, 5.424686, 17.302113], [8.090363, 6.584752, 18.513089], [10.320162, 7.881399, 19.211948], [5.870594, 5.296263, 20.182144], [8.09747, 6.594783, 21.089912], [10.324251, 7.871642, 22.02147], [7.800184, 4.528412, 0.431441], [10.008684, 5.793554, 1.381555], [12.254336, 7.101792, 2.298026], [7.801617, 4.523031, 3.313785], [10.048434, 5.817413, 3.957827], [12.321837, 6.979244, 5.156289], [7.932937, 6.841993, 16.081169], [7.937116, 4.262385, 15.358328], [10.157593, 5.559043, 14.432765], [7.934036, 6.836679, 13.502241], [7.930302, 4.271064, 12.604631], [10.158733, 5.556423, 11.693445], [7.932283, 6.840912, 10.764887], [7.932656, 4.267423, 9.85528], [10.158335, 5.561885, 8.956906], [7.933058, 6.837339, 8.022132], [7.927347, 4.278457, 7.111442], [10.163808, 5.55866, 6.380138]]}, "relaxed_by_dft_angstrom": {"symbols": ["Mo", "Mo", "Mo", "Mo", "Mo", "Mo", "Mo", "Mo", "Mo", "Mo", "Mo", "Mo", "Mo", "Mo", "Mo", "Mo", "Mo", "Mo", "Mo", "Mo", "Mo", "Mo", "Mo", "Mo", "Mo", "Mo", "Mo", "Mo", "Mo", "Mo", "Mo", "Mo", "Mo", "Mo", "Mo", "Mo", "Mo", "Mo", "Mo", "Mo", "Mo", "Mo", "Mo", "Mo", "Mo", "Mo", "Mo", "Mo", "Mo", "Mo", "Mo", "Mo", "Mo", "Mo", "Mo", "Mo", "Mo", "Mo", "Mo", "Mo", "Mo", "Mo", "Mo", "Mo", "Mo", "Mo", "Mo", "Mo", "Mo", "Mo", "Mo", "Mo", "Mo", "Mo", "Mo", "Mo", "Mo", "Mo", "Mo", "Mo", "Mo", "Zn", "Mo", "Mo", "Mo", "Mo", "Mo", "Mo", "Mo", "Mo", "Mo", "Mo", "Mo", "Mo", "Mo", "Mo"], "cell": [[8.912657, 0.0, 0.0], [4.456328, 7.718587, 0.0], [-1.931076, 0.771859, 22.430559]], "positions": [[-0.896693, 1.568742, 17.304439], [1.410057, 2.730451, 18.512032], [3.631447, 4.02043, 19.225408], [-0.822146, 1.436121, 20.160205], [1.4085, 2.733726, 21.096908], [3.63331, 4.007776, 21.991164], [1.114798, 0.664413, 0.471399], [3.349163, 1.9457, 1.361461], [5.555893, 3.232109, 2.309483], [1.122272, 0.654449, 3.214389], [3.351541, 1.957724, 3.985513], [5.660043, 3.128808, 5.111794], [1.249878, 2.978488, 16.080879], [5.709656, 8.117691, 15.3584], [3.47227, 1.698545, 14.429824], [1.24955, 2.976917, 13.504421], [5.701918, 8.128396, 12.608249], [3.473658, 1.695802, 11.696463], [1.247339, 2.982058, 10.773191], [1.243433, 0.407786, 9.856661], [3.469485, 1.703271, 8.969783], [1.24932, 2.978584, 8.025905], [1.242265, 0.417296, 7.108303], [3.473666, 1.687609, 6.406801], [1.328968, 5.424977, 17.303278], [3.650382, 6.585801, 18.51011], [5.864146, 7.888922, 19.228291], [1.41355, 5.309199, 20.159625], [3.63002, 6.595074, 21.086637], [5.870314, 7.883079, 21.988597], [3.346335, 4.531305, 0.471707], [5.606286, 5.792089, 1.373584], [7.801439, 7.120011, 2.310876], [3.352724, 4.519687, 3.204976], [5.533227, 5.829899, 3.972955], [7.865639, 6.936893, 5.121257], [3.469837, 6.841211, 16.081346], [3.483046, 4.260387, 15.358947], [5.70209, 5.557073, 14.437789], [3.47828, 6.8351, 13.500114], [3.475117, 4.26964, 12.607836], [5.70409, 5.554299, 11.695995], [3.473657, 6.841456, 10.774886], [3.474, 4.270391, 9.856169], [5.693513, 5.564699, 8.966029], [3.47265, 6.837968, 8.008432], [3.469674, 4.271053, 7.100639], [5.699873, 5.561698, 6.401533], [3.555276, 1.568681, 17.301566], [5.867726, 2.74529, 18.511937], [8.094432, 4.021848, 19.226017], [3.649609, 1.435947, 20.158261], [5.865379, 2.726952, 21.088243], [8.105073, 4.008861, 21.992671], [5.577407, 0.66453, 0.471301], [7.805752, 1.989098, 1.384087], [10.051442, 3.229245, 2.311348], [5.5841, 0.652742, 3.217506], [7.809916, 1.910185, 3.964001], [10.084048, 3.119321, 5.121908], [5.703235, 2.970957, 16.078926], [10.166207, 8.11971, 15.35073], [7.931845, 1.698924, 14.433048], [5.706631, 2.977613, 13.502862], [10.158871, 8.129261, 12.607888], [7.930625, 1.698693, 11.695803], [5.700519, 2.981696, 10.771918], [5.703214, 0.408752, 9.854625], [7.928752, 1.696813, 8.966764], [5.69959, 2.979508, 8.024395], [5.694928, 0.417791, 7.113326], [7.92748, 1.710355, 6.393981], [5.786866, 5.424186, 17.316816], [8.081547, 6.584044, 18.508611], [10.318958, 7.88341, 19.202818], [5.869773, 5.299171, 20.181241], [8.099874, 6.594592, 21.087271], [10.324094, 7.875888, 22.018661], [7.800265, 4.529195, 0.440205], [10.000864, 5.788967, 1.378723], [12.256426, 7.105866, 2.308317], [7.803346, 4.52635, 3.312957], [10.077832, 5.823854, 3.967828], [12.31699, 6.980096, 5.138084], [7.939936, 6.842888, 16.077467], [7.936653, 4.259849, 15.361365], [10.158374, 5.554668, 14.431974], [7.933754, 6.833665, 13.502451], [7.929018, 4.269662, 12.608392], [10.156136, 5.553766, 11.695102], [7.930633, 6.843092, 10.772674], [7.929875, 4.267659, 9.848101], [10.160856, 5.562522, 8.965292], [7.930559, 6.838898, 8.030008], [7.925262, 4.270571, 7.131608], [10.147789, 5.556756, 6.397153]]}}, {"cell": "clean Σ5(310) tilt boundary", "k_mesh": [4, 3, 2], "energy_eV": -536478.7036538422, "stress_GPa": [[3.341, 0.0, -0.0], [0.0, 1.9473, -0.0], [-0.0, -0.0, 0.4191]], "total_site_moment_bohr_magnetons": 0.0, "start_made_by": "relaxation in the learned potential PET-OMat", "start_angstrom": {"symbols": ["Mo", "Mo", "Mo", "Mo", "Mo", "Mo", "Mo", "Mo", "Mo", "Mo", "Mo", "Mo", "Mo", "Mo", "Mo", "Mo", "Mo", "Mo", "Mo", "Mo", "Mo", "Mo", "Mo", "Mo", "Mo", "Mo", "Mo", "Mo", "Mo", "Mo", "Mo", "Mo", "Mo", "Mo", "Mo", "Mo", "Mo", "Mo", "Mo", "Mo", "Mo", "Mo", "Mo", "Mo", "Mo", "Mo", "Mo", "Mo", "Mo", "Mo", "Mo", "Mo", "Mo", "Mo", "Mo", "Mo", "Mo", "Mo", "Mo", "Mo", "Mo", "Mo", "Mo", "Mo", "Mo", "Mo", "Mo", "Mo", "Mo", "Mo", "Mo", "Mo", "Mo", "Mo", "Mo", "Mo", "Mo", "Mo", "Mo", "Mo", "Mo", "Mo", "Mo", "Mo", "Mo", "Mo", "Mo", "Mo", "Mo", "Mo", "Mo", "Mo", "Mo", "Mo", "Mo", "Mo", "Mo", "Mo", "Mo", "Mo", "Mo", "Mo", "Mo", "Mo", "Mo", "Mo", "Mo", "Mo"], "cell": [[9.4533, 0.0, 0.0], [0.0, 9.964653, 0.0], [0.0, 0.0, 18.447028]], "positions": [[1.595761, 3.231498, 14.533209], [3.253524, 1.236072, 15.439747], [3.229547, 4.246029, 16.446156], [1.664673, 2.236497, 17.459469], [0.089123, 0.262707, 18.42249], [3.229547, 3.235501, 0.988775], [1.677974, 1.263132, 1.995184], [1.595761, 4.250032, 2.901722], [3.5426, 2.213315, 4.105708], [1.96705, 0.285889, 13.329222], [2.338338, 3.231498, 12.125236], [0.680576, 1.236072, 11.218698], [3.855652, 4.246029, 10.212289], [2.269427, 2.236497, 9.198976], [0.693877, 0.262707, 8.235955], [3.855652, 3.235501, 7.222642], [2.256126, 1.263132, 6.216233], [2.338338, 4.250032, 5.309695], [3.171311, 8.213825, 14.533209], [4.829074, 6.218399, 15.439747], [4.805097, 9.228356, 16.446156], [3.240223, 7.218823, 17.459469], [1.664673, 5.245033, 18.42249], [4.805097, 8.217828, 0.988775], [3.253524, 6.245458, 1.995184], [3.171311, 9.232358, 2.901722], [5.11815, 7.195641, 4.105708], [3.5426, 5.268216, 13.329222], [3.913888, 8.213825, 12.125236], [2.256126, 6.218399, 11.218698], [5.431202, 9.228356, 10.212289], [3.844977, 7.218823, 9.198976], [2.269427, 5.245033, 8.235955], [5.431202, 8.217828, 7.222642], [3.831676, 6.245458, 6.216233], [3.913888, 9.232358, 5.309695], [4.746861, 3.231498, 14.533209], [6.404624, 1.236072, 15.439747], [6.380647, 4.246029, 16.446156], [4.815773, 2.236497, 17.459469], [3.240223, 0.262707, 18.42249], [6.380647, 3.235501, 0.988775], [4.829074, 1.263132, 1.995184], [4.746861, 4.250032, 2.901722], [6.6937, 2.213315, 4.105708], [5.11815, 0.285889, 13.329222], [5.489438, 3.231498, 12.125236], [3.831676, 1.236072, 11.218698], [7.006752, 4.246029, 10.212289], [5.420527, 2.236497, 9.198976], [3.844977, 0.262707, 8.235955], [7.006752, 3.235501, 7.222642], [5.407226, 1.263132, 6.216233], [5.489438, 4.250032, 5.309695], [6.322411, 8.213825, 14.533209], [7.980174, 6.218399, 15.439747], [7.956197, 9.228356, 16.446156], [6.391323, 7.218823, 17.459469], [4.815773, 5.245033, 18.42249], [7.956197, 8.217828, 0.988775], [6.404624, 6.245458, 1.995184], [6.322411, 9.232358, 2.901722], [8.26925, 7.195641, 4.105708], [6.6937, 5.268216, 13.329222], [7.064988, 8.213825, 12.125236], [5.407226, 6.218399, 11.218698], [8.582302, 9.228356, 10.212289], [6.996077, 7.218823, 9.198976], [5.420527, 5.245033, 8.235955], [8.582302, 8.217828, 7.222642], [6.982776, 6.245458, 6.216233], [7.064988, 9.232358, 5.309695], [7.897961, 3.231498, 14.533209], [0.102424, 1.236072, 15.439747], [0.078447, 4.246029, 16.446156], [7.966873, 2.236497, 17.459469], [6.391323, 0.262707, 18.42249], [0.078447, 3.235501, 0.988775], [7.980174, 1.263132, 1.995184], [7.897961, 4.250032, 2.901722], [0.3915, 2.213315, 4.105708], [8.26925, 0.285889, 13.329222], [8.640538, 3.231498, 12.125236], [6.982776, 1.236072, 11.218698], [0.704552, 4.246029, 10.212289], [8.571627, 2.236497, 9.198976], [6.996077, 0.262707, 8.235955], [0.704552, 3.235501, 7.222642], [8.558326, 1.263132, 6.216233], [8.640538, 4.250032, 5.309695], [0.020211, 8.213825, 14.533209], [1.677974, 6.218399, 15.439747], [1.653997, 9.228356, 16.446156], [0.089123, 7.218823, 17.459469], [7.966873, 5.245033, 18.42249], [1.653997, 8.217828, 0.988775], [0.102424, 6.245458, 1.995184], [0.020211, 9.232358, 2.901722], [1.96705, 7.195641, 4.105708], [0.3915, 5.268216, 13.329222], [0.762788, 8.213825, 12.125236], [8.558326, 6.218399, 11.218698], [2.280102, 9.228356, 10.212289], [0.693877, 7.218823, 9.198976], [8.571627, 5.245033, 8.235955], [2.280102, 8.217828, 7.222642], [0.680576, 6.245458, 6.216233], [0.762788, 9.232358, 5.309695]]}, "relaxed_by_dft_angstrom": {"symbols": ["Mo", "Mo", "Mo", "Mo", "Mo", "Mo", "Mo", "Mo", "Mo", "Mo", "Mo", "Mo", "Mo", "Mo", "Mo", "Mo", "Mo", "Mo", "Mo", "Mo", "Mo", "Mo", "Mo", "Mo", "Mo", "Mo", "Mo", "Mo", "Mo", "Mo", "Mo", "Mo", "Mo", "Mo", "Mo", "Mo", "Mo", "Mo", "Mo", "Mo", "Mo", "Mo", "Mo", "Mo", "Mo", "Mo", "Mo", "Mo", "Mo", "Mo", "Mo", "Mo", "Mo", "Mo", "Mo", "Mo", "Mo", "Mo", "Mo", "Mo", "Mo", "Mo", "Mo", "Mo", "Mo", "Mo", "Mo", "Mo", "Mo", "Mo", "Mo", "Mo", "Mo", "Mo", "Mo", "Mo", "Mo", "Mo", "Mo", "Mo", "Mo", "Mo", "Mo", "Mo", "Mo", "Mo", "Mo", "Mo", "Mo", "Mo", "Mo", "Mo", "Mo", "Mo", "Mo", "Mo", "Mo", "Mo", "Mo", "Mo", "Mo", "Mo", "Mo", "Mo", "Mo", "Mo", "Mo", "Mo"], "cell": [[9.4533, 0.0, 0.0], [0.0, 9.964653, 0.0], [0.0, 0.0, 18.447028]], "positions": [[1.545399, 3.231397, 14.525687], [3.215386, 1.236383, 15.444027], [3.210681, 4.246553, 16.451432], [1.638104, 2.239576, 17.453276], [0.062554, 0.259628, 18.428683], [3.210681, 3.234977, 0.983498], [1.639836, 1.262821, 1.990903], [1.545399, 4.250133, 2.909244], [3.5426, 2.216938, 4.105708], [1.96705, 0.282266, 13.329222], [2.388701, 3.231397, 12.132758], [0.718713, 1.236383, 11.214417], [3.874518, 4.246553, 10.207012], [2.295996, 2.239576, 9.205169], [0.720446, 0.259628, 8.229762], [3.874518, 3.234977, 7.227918], [2.294263, 1.262821, 6.220513], [2.388701, 4.250133, 5.302173], [3.120949, 8.213724, 14.525687], [4.790936, 6.218709, 15.444027], [4.786231, 9.22888, 16.451432], [3.213654, 7.221902, 17.453276], [1.638104, 5.241955, 18.428683], [4.786231, 8.217304, 0.983498], [3.215386, 6.245147, 1.990903], [3.120949, 9.23246, 2.909244], [5.11815, 7.199264, 4.105708], [3.5426, 5.264593, 13.329222], [3.964251, 8.213724, 12.132758], [2.294263, 6.218709, 11.214417], [5.450068, 9.22888, 10.207012], [3.871546, 7.221902, 9.205169], [2.295996, 5.241955, 8.229762], [5.450068, 8.217304, 7.227918], [3.869813, 6.245147, 6.220513], [3.964251, 9.23246, 5.302173], [4.696499, 3.231397, 14.525687], [6.366486, 1.236383, 15.444027], [6.361781, 4.246553, 16.451432], [4.789204, 2.239576, 17.453276], [3.213654, 0.259628, 18.428683], [6.361781, 3.234977, 0.983498], [4.790936, 1.262821, 1.990903], [4.696499, 4.250133, 2.909244], [6.6937, 2.216938, 4.105708], [5.11815, 0.282266, 13.329222], [5.539801, 3.231397, 12.132758], [3.869813, 1.236383, 11.214417], [7.025618, 4.246553, 10.207012], [5.447096, 2.239576, 9.205169], [3.871546, 0.259628, 8.229762], [7.025618, 3.234977, 7.227918], [5.445363, 1.262821, 6.220513], [5.539801, 4.250133, 5.302173], [6.272049, 8.213724, 14.525687], [7.942036, 6.218709, 15.444027], [7.937331, 9.22888, 16.451432], [6.364754, 7.221902, 17.453276], [4.789204, 5.241955, 18.428683], [7.937331, 8.217304, 0.983498], [6.366486, 6.245147, 1.990903], [6.272049, 9.23246, 2.909244], [8.26925, 7.199264, 4.105708], [6.6937, 5.264593, 13.329222], [7.115351, 8.213724, 12.132758], [5.445363, 6.218709, 11.214417], [8.601168, 9.22888, 10.207012], [7.022646, 7.221902, 9.205169], [5.447096, 5.241955, 8.229762], [8.601168, 8.217304, 7.227918], [7.020913, 6.245147, 6.220513], [7.115351, 9.23246, 5.302173], [7.847599, 3.231397, 14.525687], [0.064286, 1.236383, 15.444027], [0.059581, 4.246553, 16.451432], [7.940304, 2.239576, 17.453276], [6.364754, 0.259628, 18.428683], [0.059581, 3.234977, 0.983498], [7.942036, 1.262821, 1.990903], [7.847599, 4.250133, 2.909244], [0.3915, 2.216938, 4.105708], [8.26925, 0.282266, 13.329222], [8.690901, 3.231397, 12.132758], [7.020913, 1.236383, 11.214417], [0.723418, 4.246553, 10.207012], [8.598196, 2.239576, 9.205169], [7.022646, 0.259628, 8.229762], [0.723418, 3.234977, 7.227918], [8.596463, 1.262821, 6.220513], [8.690901, 4.250133, 5.302173], [-0.030151, 8.213724, 14.525687], [1.639836, 6.218709, 15.444027], [1.635131, 9.22888, 16.451432], [0.062554, 7.221902, 17.453276], [7.940304, 5.241955, 18.428683], [1.635131, 8.217304, 0.983498], [0.064286, 6.245147, 1.990903], [-0.030151, 9.23246, 2.909244], [1.96705, 7.199264, 4.105708], [0.3915, 5.264593, 13.329222], [0.813151, 8.213724, 12.132758], [8.596463, 6.218709, 11.214417], [2.298968, 9.22888, 10.207012], [0.720446, 7.221902, 9.205169], [8.598196, 5.241955, 8.229762], [2.298968, 8.217304, 7.227918], [0.718713, 6.245147, 6.220513], [0.813151, 9.23246, 5.302173]]}}, {"cell": "Σ5(310) tilt boundary with one Zn", "site": "in place of one Mo, 0.1 Å from site 2, with like sites only 2.54 Å apart, 13 neighbours at 2.58–3.47 Å and the next at 4.08", "energy_from_the_grain_eV": -0.364, "k_mesh": [4, 3, 2], "energy_eV": -534836.6513951244, "stress_GPa": [[3.5709, 0.0045, 0.1658], [0.0045, 2.2777, -0.1204], [0.1658, -0.1204, 0.6687]], "total_site_moment_bohr_magnetons": 0.0, "start_made_by": "relaxation in the learned potential PET-OMat", "start_angstrom": {"symbols": ["Mo", "Mo", "Mo", "Mo", "Mo", "Mo", "Mo", "Mo", "Mo", "Mo", "Mo", "Mo", "Mo", "Mo", "Mo", "Mo", "Mo", "Mo", "Mo", "Mo", "Mo", "Mo", "Mo", "Mo", "Mo", "Mo", "Mo", "Mo", "Mo", "Mo", "Mo", "Mo", "Mo", "Mo", "Mo", "Mo", "Mo", "Mo", "Mo", "Mo", "Mo", "Mo", "Mo", "Mo", "Mo", "Mo", "Mo", "Mo", "Mo", "Mo", "Mo", "Mo", "Mo", "Mo", "Mo", "Mo", "Mo", "Mo", "Mo", "Mo", "Mo", "Zn", "Mo", "Mo", "Mo", "Mo", "Mo", "Mo", "Mo", "Mo", "Mo", "Mo", "Mo", "Mo", "Mo", "Mo", "Mo", "Mo", "Mo", "Mo", "Mo", "Mo", "Mo", "Mo", "Mo", "Mo", "Mo", "Mo", "Mo", "Mo", "Mo", "Mo", "Mo", "Mo", "Mo", "Mo", "Mo", "Mo", "Mo", "Mo", "Mo", "Mo", "Mo", "Mo", "Mo", "Mo", "Mo", "Mo"], "cell": [[9.4533, 0.0, 0.0], [0.0, 9.964653, 0.0], [0.0, 0.0, 18.447028]], "positions": [[1.55036, 3.223596, 14.532433], [3.224155, 1.233327, 15.456315], [3.219862, 4.2413, 16.464197], [1.651158, 2.234897, 17.466541], [0.076806, 0.260292, 18.432377], [3.221857, 3.225009, 0.998832], [1.652217, 1.257355, 2.007932], [1.552518, 4.25365, 2.912697], [3.546173, 2.217457, 4.111619], [1.969012, 0.283969, 13.338278], [2.38176, 3.238126, 12.137738], [0.713333, 1.242727, 11.22096], [3.867554, 4.256215, 10.213492], [2.286282, 2.247274, 9.211931], [0.707552, 0.266568, 8.231974], [3.863706, 3.247608, 7.235341], [2.277008, 1.271967, 6.228302], [2.380433, 4.254886, 5.308666], [3.130582, 8.21445, 14.535899], [4.800443, 6.213511, 15.454223], [4.796528, 9.225086, 16.460441], [3.218677, 7.213687, 17.4561], [1.64613, 5.246625, 18.431559], [4.79174, 8.197314, 0.970974], [3.225765, 6.242059, 1.997382], [3.146943, 9.227411, 2.906633], [5.108849, 7.190098, 4.13795], [3.543227, 5.265323, 13.341816], [3.961609, 8.221336, 12.1404], [2.289734, 6.227428, 11.219552], [5.443642, 9.237963, 10.213464], [3.863795, 7.231256, 9.208873], [2.28669, 5.250419, 8.23666], [5.440168, 8.236605, 7.227375], [3.861781, 6.256532, 6.217463], [3.934981, 9.239018, 5.315926], [4.701484, 3.227299, 14.533444], [6.372243, 1.22557, 15.479944], [6.368946, 4.238914, 16.462331], [4.800945, 2.230955, 17.469312], [3.23113, 0.256393, 18.44249], [6.368061, 3.235342, 0.999409], [4.809331, 1.263517, 2.014762], [4.698314, 4.26434, 2.918313], [6.692436, 2.240349, 4.098886], [5.121833, 0.288822, 13.338385], [5.532787, 3.240437, 12.137262], [3.864146, 1.244432, 11.22404], [7.019769, 4.256605, 10.211801], [5.438525, 2.249106, 9.212743], [3.861604, 0.270179, 8.240143], [7.017121, 3.242361, 7.236172], [5.429576, 1.27708, 6.230269], [5.531902, 4.258005, 5.306966], [6.276762, 8.214611, 14.531589], [7.947807, 6.213405, 15.452042], [7.946759, 9.229777, 16.449212], [6.37383, 7.215407, 17.4588], [4.799442, 5.230554, 18.438942], [7.993259, 8.192007, 0.932063], [6.379474, 6.273463, 2.013693], [6.376055, 9.189112, 2.840627], [8.257903, 7.212541, 4.109256], [6.695515, 5.264369, 13.335791], [7.112196, 8.21949, 12.13679], [5.441131, 6.227792, 11.221507], [8.594596, 9.233632, 10.20616], [7.014532, 7.232397, 9.204863], [5.439608, 5.255661, 8.232655], [8.573187, 8.235136, 7.208673], [7.007584, 6.251699, 6.217295], [7.075616, 9.265621, 5.319444], [7.848695, 3.225838, 14.530608], [0.069581, 1.233315, 15.451758], [0.066648, 4.242002, 16.460121], [7.951694, 2.234093, 17.46374], [6.377666, 0.23385, 18.491023], [0.075391, 3.234182, 0.990813], [7.97079, 1.283046, 1.999077], [7.85379, 4.254733, 2.913003], [0.394144, 2.218211, 4.115236], [8.271457, 0.282465, 13.334534], [8.683884, 3.235426, 12.136985], [7.015363, 1.245153, 11.224707], [0.716694, 4.2542, 10.210653], [8.58907, 2.247336, 9.208556], [7.012961, 0.268658, 8.237217], [0.712624, 3.242798, 7.231676], [8.57066, 1.263298, 6.218025], [8.680816, 4.258371, 5.306061], [-0.024346, 8.211759, 14.533961], [1.649819, 6.212748, 15.435063], [1.646946, 9.226551, 16.462442], [0.078267, 7.215877, 17.45536], [7.944809, 5.22694, 18.435253], [1.660279, 8.217513, 0.992754], [0.074418, 6.242122, 1.993871], [-0.021114, 9.228821, 2.892873], [1.957305, 7.199789, 4.112245], [0.393439, 5.261962, 13.337337], [0.809625, 8.21868, 12.138204], [8.592328, 6.226183, 11.220333], [2.291158, 9.235659, 10.213961], [0.711573, 7.228414, 9.211666], [8.589249, 5.257064, 8.231743], [2.281277, 8.226564, 7.231286], [0.707824, 6.254955, 6.22242], [0.800561, 9.241499, 5.29918]]}, "relaxed_by_dft_angstrom": {"symbols": ["Mo", "Mo", "Mo", "Mo", "Mo", "Mo", "Mo", "Mo", "Mo", "Mo", "Mo", "Mo", "Mo", "Mo", "Mo", "Mo", "Mo", "Mo", "Mo", "Mo", "Mo", "Mo", "Mo", "Mo", "Mo", "Mo", "Mo", "Mo", "Mo", "Mo", "Mo", "Mo", "Mo", "Mo", "Mo", "Mo", "Mo", "Mo", "Mo", "Mo", "Mo", "Mo", "Mo", "Mo", "Mo", "Mo", "Mo", "Mo", "Mo", "Mo", "Mo", "Mo", "Mo", "Mo", "Mo", "Mo", "Mo", "Mo", "Mo", "Mo", "Mo", "Zn", "Mo", "Mo", "Mo", "Mo", "Mo", "Mo", "Mo", "Mo", "Mo", "Mo", "Mo", "Mo", "Mo", "Mo", "Mo", "Mo", "Mo", "Mo", "Mo", "Mo", "Mo", "Mo", "Mo", "Mo", "Mo", "Mo", "Mo", "Mo", "Mo", "Mo", "Mo", "Mo", "Mo", "Mo", "Mo", "Mo", "Mo", "Mo", "Mo", "Mo", "Mo", "Mo", "Mo", "Mo", "Mo", "Mo"], "cell": [[9.4533, 0.0, 0.0], [0.0, 9.964653, 0.0], [0.0, 0.0, 18.447028]], "positions": [[1.547724, 3.225574, 14.533749], [3.222714, 1.236293, 15.459053], [3.214257, 4.242776, 16.463264], [1.64385, 2.235309, 17.469524], [0.075117, 0.260257, 18.431124], [3.215608, 3.227798, 0.998996], [1.649925, 1.251031, 2.012282], [1.546567, 4.253901, 2.914659], [3.54664, 2.219165, 4.111109], [1.96911, 0.286684, 13.336465], [2.382451, 3.240648, 12.13915], [0.713395, 1.242751, 11.219651], [3.870847, 4.254764, 10.212655], [2.291135, 2.245443, 9.212433], [0.713474, 0.26551, 8.231184], [3.870944, 3.244103, 7.231702], [2.278692, 1.276004, 6.226851], [2.390371, 4.257789, 5.304948], [3.131351, 8.219109, 14.538883], [4.801175, 6.214896, 15.45535], [4.790246, 9.23002, 16.455677], [3.213876, 7.216972, 17.455902], [1.63952, 5.248169, 18.432343], [4.783557, 8.203145, 0.978046], [3.223391, 6.244169, 1.991074], [3.15011, 9.22908, 2.908566], [5.115283, 7.202602, 4.148818], [3.540458, 5.268074, 13.344003], [3.970879, 8.21657, 12.145495], [2.289662, 6.223699, 11.216813], [5.448061, 9.236708, 10.216119], [3.870361, 7.232094, 9.20731], [2.288723, 5.252069, 8.238748], [5.449022, 8.234668, 7.227237], [3.864582, 6.252554, 6.21627], [3.950802, 9.23792, 5.304503], [4.697178, 3.229758, 14.529299], [6.371751, 1.228182, 15.477428], [6.362772, 4.239983, 16.457426], [4.793588, 2.231775, 17.466212], [3.219123, 0.257133, 18.442756], [6.359937, 3.241011, 1.000157], [4.807482, 1.260848, 2.016708], [4.699701, 4.272226, 2.920382], [6.687661, 2.209836, 4.094262], [5.121003, 0.291314, 13.337385], [5.533514, 3.24209, 12.137306], [3.864704, 1.241474, 11.223456], [7.023689, 4.254349, 10.209219], [5.445205, 2.247567, 9.213104], [3.864866, 0.270039, 8.238413], [7.023409, 3.24406, 7.232899], [5.425502, 1.278012, 6.235547], [5.536786, 4.24816, 5.304632], [6.274626, 8.215502, 14.529762], [7.948163, 6.213703, 15.453464], [7.93964, 9.231368, 16.44686], [6.367435, 7.212248, 17.455164], [4.794093, 5.232316, 18.437544], [7.978126, 8.192772, 0.93766], [6.380319, 6.280509, 2.009443], [6.396053, 9.196128, 2.842986], [8.25172, 7.205698, 4.120204], [6.695567, 5.262574, 13.3355], [7.118203, 8.218752, 12.141565], [5.440702, 6.225194, 11.218816], [8.600139, 9.231058, 10.208375], [7.019222, 7.231458, 9.207757], [5.44058, 5.25426, 8.232656], [8.581261, 8.236585, 7.208744], [7.004906, 6.248789, 6.225029], [7.086562, 9.269069, 5.325309], [7.843117, 3.224883, 14.526491], [0.072288, 1.235526, 15.453344], [0.06074, 4.241063, 16.459798], [7.944978, 2.235358, 17.460352], [6.367828, 0.236817, 18.486984], [0.069152, 3.231774, 0.994544], [7.963855, 1.268911, 1.983786], [7.841851, 4.24531, 2.915443], [0.383644, 2.232093, 4.115464], [8.273884, 0.286465, 13.334287], [8.686248, 3.234046, 12.13753], [7.016656, 1.243186, 11.225006], [0.720558, 4.253177, 10.209873], [8.594391, 2.244726, 9.209751], [7.01996, 0.271203, 8.241558], [0.71752, 3.242593, 7.227949], [8.574108, 1.266095, 6.21265], [8.683482, 4.261574, 5.300362], [-0.029055, 8.213692, 14.535223], [1.651625, 6.216765, 15.434192], [1.640954, 9.226287, 16.460704], [0.07261, 7.21611, 17.454255], [7.940593, 5.229557, 18.438657], [1.6519, 8.217985, 0.995647], [0.072038, 6.239116, 1.998686], [-0.04323, 9.221356, 2.902013], [1.966753, 7.194031, 4.113312], [0.391471, 5.258336, 13.334891], [0.816804, 8.216808, 12.143139], [8.593058, 6.222833, 11.219106], [2.29628, 9.232619, 10.218669], [0.717997, 7.227738, 9.212189], [8.590698, 5.255444, 8.231383], [2.287022, 8.227611, 7.227211], [0.711753, 6.258111, 6.222954], [0.821183, 9.245484, 5.291349]]}}, {"cell": "Σ5(310) tilt boundary with one Zn", "site": "in place of one Mo, 0.1 Å from site 1, 14 neighbours at 2.62–3.34 Å and the next at 4.09", "energy_from_the_grain_eV": -0.182, "k_mesh": [4, 3, 2], "energy_eV": -534836.4702851225, "stress_GPa": [[3.4602, -0.0, 0.0152], [-0.0, 2.1734, -0.0], [0.0152, -0.0, 0.5482]], "total_site_moment_bohr_magnetons": 0.0, "start_made_by": "relaxation in the learned potential PET-OMat", "start_angstrom": {"symbols": ["Mo", "Mo", "Mo", "Mo", "Mo", "Mo", "Mo", "Mo", "Mo", "Mo", "Mo", "Mo", "Mo", "Mo", "Mo", "Mo", "Mo", "Mo", "Mo", "Mo", "Mo", "Mo", "Mo", "Mo", "Mo", "Mo", "Mo", "Mo", "Mo", "Mo", "Mo", "Mo", "Mo", "Mo", "Mo", "Mo", "Mo", "Mo", "Mo", "Mo", "Mo", "Mo", "Mo", "Mo", "Zn", "Mo", "Mo", "Mo", "Mo", "Mo", "Mo", "Mo", "Mo", "Mo", "Mo", "Mo", "Mo", "Mo", "Mo", "Mo", "Mo", "Mo", "Mo", "Mo", "Mo", "Mo", "Mo", "Mo", "Mo", "Mo", "Mo", "Mo", "Mo", "Mo", "Mo", "Mo", "Mo", "Mo", "Mo", "Mo", "Mo", "Mo", "Mo", "Mo", "Mo", "Mo", "Mo", "Mo", "Mo", "Mo", "Mo", "Mo", "Mo", "Mo", "Mo", "Mo", "Mo", "Mo", "Mo", "Mo", "Mo", "Mo", "Mo", "Mo", "Mo", "Mo", "Mo", "Mo"], "cell": [[9.4533, 0.0, 0.0], [0.0, 9.964653, 0.0], [0.0, 0.0, 18.447028]], "positions": [[1.547242, 3.23484, 14.531948], [3.21661, 1.238689, 15.452322], [3.211568, 4.251161, 16.456888], [1.639366, 2.242986, 17.464169], [0.069652, 0.260814, 18.434085], [3.211889, 3.237701, 0.988121], [1.635587, 1.267835, 2.00487], [1.550154, 4.248545, 2.915093], [3.56357, 2.238971, 4.118679], [1.968191, 0.286641, 13.334998], [2.389141, 3.23484, 12.138047], [0.719773, 1.238689, 11.217673], [3.875593, 4.250978, 10.211454], [2.297017, 2.242986, 9.205826], [0.720367, 0.262363, 8.227728], [3.878781, 3.239528, 7.233262], [2.300796, 1.267835, 6.218096], [2.38623, 4.248545, 5.307874], [3.122008, 8.217966, 14.53303], [4.792005, 6.222804, 15.449509], [4.788865, 9.231872, 16.460336], [3.215779, 7.225346, 17.462357], [1.639526, 5.244188, 18.440276], [4.791731, 8.214838, 0.994331], [3.223188, 6.241476, 2.004145], [3.118425, 9.23369, 2.918162], [5.120831, 7.206826, 4.112296], [3.542872, 5.269026, 13.33439], [3.963352, 8.216861, 12.136095], [2.294676, 6.221168, 11.218152], [5.450638, 9.23193, 10.210423], [3.870582, 7.225567, 9.205472], [2.296858, 5.244188, 8.22972], [5.450878, 8.215247, 7.231194], [3.868483, 6.246317, 6.2176], [3.973563, 9.242272, 5.310205], [4.695923, 3.235732, 14.528963], [6.368292, 1.240601, 15.446721], [6.363615, 4.249438, 16.45977], [4.7909, 2.245083, 17.449332], [3.216016, 0.262363, 18.442267], [6.360422, 3.24026, 0.981046], [4.772809, 1.26517, 1.971173], [4.703464, 4.255982, 2.92177], [6.694841, 2.086755, 4.111484], [5.118247, 0.283818, 13.334217], [5.540811, 3.236589, 12.140977], [3.869857, 1.238967, 11.219004], [7.026067, 4.249438, 10.210225], [5.446357, 2.244671, 9.220157], [3.866731, 0.260814, 8.23591], [7.02926, 3.24026, 7.241922], [5.443336, 1.263159, 6.271091], [5.549984, 4.252267, 5.314614], [6.273742, 8.217011, 14.531244], [7.944283, 6.222894, 15.45166], [7.939044, 9.23193, 16.459572], [6.367917, 7.224815, 17.460103], [4.790375, 5.247504, 18.431757], [7.938803, 8.215247, 0.991773], [6.373348, 6.245692, 2.002279], [6.269663, 9.24541, 2.910035], [8.268851, 7.206826, 4.110671], [6.694841, 5.270259, 13.334998], [7.115941, 8.217011, 12.138751], [5.445399, 6.222894, 11.218334], [8.600816, 9.231872, 10.20966], [7.021766, 7.224815, 9.209892], [5.446003, 5.244536, 8.23284], [8.59795, 8.214838, 7.228636], [7.016335, 6.245692, 6.220688], [7.12002, 9.24541, 5.312932], [7.848873, 3.236589, 14.529018], [0.066526, 1.238967, 15.45099], [0.060789, 4.250978, 16.458541], [7.943326, 2.244671, 17.449838], [6.368551, 0.265387, 18.430362], [0.0576, 3.239528, 0.989705], [7.946347, 1.263159, 1.951875], [7.8397, 4.252267, 2.908354], [0.372813, 2.238971, 4.104288], [8.271435, 0.283818, 13.335779], [8.69376, 3.235732, 12.141032], [7.021391, 1.240601, 11.223273], [0.724813, 4.251161, 10.213108], [8.598784, 2.245083, 9.220663], [7.021133, 0.265387, 8.239634], [0.724492, 3.237701, 7.234847], [8.616874, 1.26517, 6.251793], [8.68622, 4.255982, 5.301198], [-0.026968, 8.216861, 14.5339], [1.641707, 6.221168, 15.451842], [1.637587, 9.230089, 16.451424], [0.065802, 7.225567, 17.464523], [7.94368, 5.244536, 18.437156], [1.638182, 8.22474, 0.990223], [0.0679, 6.246317, 2.005367], [-0.03718, 9.242272, 2.912762], [1.968191, 7.201913, 4.111484], [0.393511, 5.269026, 13.335605], [0.814375, 8.217966, 12.136965], [8.597677, 6.222804, 11.220485], [2.298795, 9.230089, 10.218571], [0.720605, 7.225346, 9.207638], [8.599309, 5.247504, 8.238238], [2.298199, 8.22474, 7.232744], [0.713194, 6.241476, 6.218821], [0.817958, 9.23369, 5.304805]]}, "relaxed_by_dft_angstrom": {"symbols": ["Mo", "Mo", "Mo", "Mo", "Mo", "Mo", "Mo", "Mo", "Mo", "Mo", "Mo", "Mo", "Mo", "Mo", "Mo", "Mo", "Mo", "Mo", "Mo", "Mo", "Mo", "Mo", "Mo", "Mo", "Mo", "Mo", "Mo", "Mo", "Mo", "Mo", "Mo", "Mo", "Mo", "Mo", "Mo", "Mo", "Mo", "Mo", "Mo", "Mo", "Mo", "Mo", "Mo", "Mo", "Zn", "Mo", "Mo", "Mo", "Mo", "Mo", "Mo", "Mo", "Mo", "Mo", "Mo", "Mo", "Mo", "Mo", "Mo", "Mo", "Mo", "Mo", "Mo", "Mo", "Mo", "Mo", "Mo", "Mo", "Mo", "Mo", "Mo", "Mo", "Mo", "Mo", "Mo", "Mo", "Mo", "Mo", "Mo", "Mo", "Mo", "Mo", "Mo", "Mo", "Mo", "Mo", "Mo", "Mo", "Mo", "Mo", "Mo", "Mo", "Mo", "Mo", "Mo", "Mo", "Mo", "Mo", "Mo", "Mo", "Mo", "Mo", "Mo", "Mo", "Mo", "Mo", "Mo", "Mo"], "cell": [[9.4533, 0.0, 0.0], [0.0, 9.964653, 0.0], [0.0, 0.0, 18.447028]], "positions": [[1.544813, 3.232803, 14.52908], [3.218023, 1.234812, 15.455139], [3.207116, 4.248813, 16.45737], [1.635565, 2.24035, 17.462267], [0.068454, 0.259015, 18.429894], [3.203154, 3.238935, 0.989111], [1.644154, 1.271632, 2.012464], [1.536075, 4.253207, 2.916173], [3.565444, 2.243883, 4.121311], [1.968191, 0.289222, 13.334998], [2.391569, 3.232803, 12.140916], [0.71836, 1.234812, 11.214856], [3.878868, 4.248257, 10.212134], [2.300818, 2.24035, 9.207728], [0.722837, 0.260212, 8.228341], [3.885979, 3.229768, 7.228667], [2.292229, 1.271632, 6.210503], [2.400308, 4.253207, 5.306794], [3.115434, 8.216878, 14.530755], [4.792819, 6.220288, 15.451018], [4.784816, 9.229325, 16.460248], [3.211449, 7.225359, 17.462249], [1.633629, 5.241528, 18.439379], [4.788075, 8.21521, 0.997661], [3.222804, 6.241253, 1.998496], [3.12322, 9.234593, 2.920424], [5.111299, 7.212581, 4.107414], [3.544294, 5.267457, 13.335649], [3.970478, 8.216758, 12.140033], [2.295969, 6.217977, 11.218793], [5.456157, 9.231347, 10.213256], [3.875953, 7.222825, 9.208244], [2.302754, 5.241528, 8.230616], [5.454201, 8.217935, 7.229893], [3.873511, 6.245342, 6.227019], [3.968836, 9.246778, 5.310971], [4.693416, 3.237128, 14.527198], [6.368938, 1.239845, 15.447414], [6.360219, 4.247532, 16.463633], [4.787938, 2.243812, 17.452206], [3.213545, 0.260212, 18.441654], [6.353663, 3.238042, 1.000455], [4.782762, 1.276668, 1.970867], [4.692822, 4.25995, 2.923264], [6.694841, 2.085723, 4.111484], [5.117675, 0.287988, 13.335208], [5.545046, 3.238205, 12.142829], [3.868195, 1.238406, 11.216434], [7.029464, 4.247532, 10.206362], [5.451696, 2.243437, 9.218265], [3.867929, 0.259015, 8.240101], [7.036019, 3.238042, 7.222512], [5.440851, 1.257798, 6.262864], [5.554902, 4.24889, 5.301461], [6.268492, 8.218329, 14.529548], [7.943975, 6.222036, 15.4547], [7.933526, 9.231347, 16.456739], [6.362937, 7.223822, 17.461225], [4.78488, 5.248029, 18.433174], [7.935481, 8.217935, 0.993074], [6.374715, 6.248813, 2.009488], [6.268746, 9.256787, 2.918489], [8.278384, 7.212581, 4.115553], [6.694841, 5.270478, 13.334998], [7.12119, 8.218329, 12.140447], [5.445708, 6.222036, 11.215295], [8.604867, 9.229325, 10.209748], [7.026745, 7.223822, 9.20877], [5.451766, 5.243346, 8.229587], [8.601608, 8.21521, 7.225306], [7.014967, 6.248813, 6.213479], [7.120937, 9.256787, 5.304478], [7.844637, 3.238205, 14.527167], [0.068187, 1.238406, 15.453561], [0.057515, 4.248257, 16.457861], [7.937987, 2.243437, 17.45173], [6.369764, 0.262299, 18.429387], [0.050404, 3.229768, 0.9943], [7.948832, 1.257798, 1.960103], [7.834781, 4.24889, 2.921506], [0.370939, 2.243883, 4.101656], [8.272008, 0.287988, 13.334787], [8.696267, 3.237128, 12.142797], [7.020744, 1.239845, 11.222581], [0.729267, 4.248813, 10.212625], [8.601744, 2.243812, 9.217789], [7.019918, 0.262299, 8.240608], [0.733229, 3.238935, 7.233856], [8.606921, 1.276668, 6.2521], [8.69686, 4.25995, 5.299703], [-0.034095, 8.216758, 14.529962], [1.640414, 6.217977, 15.451202], [1.631775, 9.229119, 16.452612], [0.060429, 7.222825, 17.461751], [7.937917, 5.243346, 18.440408], [1.632622, 8.224657, 0.993539], [0.062872, 6.245342, 1.995948], [-0.032454, 9.246778, 2.911996], [1.968191, 7.203268, 4.111484], [0.392088, 5.267457, 13.334346], [0.820948, 8.216878, 12.13924], [8.596864, 6.220288, 11.218977], [2.304608, 9.229119, 10.217383], [0.724934, 7.225359, 9.207746], [8.604802, 5.248029, 8.236821], [2.303761, 8.224657, 7.229428], [0.713578, 6.241253, 6.224471], [0.813163, 9.234593, 5.302543]]}}, {"cell": "Σ5(310) tilt boundary with one Zn", "site": "in place of one Mo, 0.1 Å from site 3, 13 neighbours at 2.69–3.16 Å and the next at 4.05", "energy_from_the_grain_eV": -0.13, "k_mesh": [4, 3, 2], "energy_eV": -534836.4184672681, "stress_GPa": [[3.6155, -0.0697, -0.0288], [-0.0697, 2.2532, 0.1004], [-0.0288, 0.1004, 0.5301]], "total_site_moment_bohr_magnetons": 0.0, "start_made_by": "relaxation in the learned potential PET-OMat", "start_angstrom": {"symbols": ["Mo", "Mo", "Mo", "Mo", "Mo", "Mo", "Mo", "Mo", "Mo", "Mo", "Mo", "Mo", "Mo", "Mo", "Mo", "Mo", "Mo", "Mo", "Mo", "Mo", "Mo", "Mo", "Mo", "Mo", "Mo", "Mo", "Mo", "Mo", "Mo", "Mo", "Mo", "Mo", "Mo", "Mo", "Mo", "Mo", "Mo", "Mo", "Mo", "Mo", "Mo", "Mo", "Zn", "Mo", "Mo", "Mo", "Mo", "Mo", "Mo", "Mo", "Mo", "Mo", "Mo", "Mo", "Mo", "Mo", "Mo", "Mo", "Mo", "Mo", "Mo", "Mo", "Mo", "Mo", "Mo", "Mo", "Mo", "Mo", "Mo", "Mo", "Mo", "Mo", "Mo", "Mo", "Mo", "Mo", "Mo", "Mo", "Mo", "Mo", "Mo", "Mo", "Mo", "Mo", "Mo", "Mo", "Mo", "Mo", "Mo", "Mo", "Mo", "Mo", "Mo", "Mo", "Mo", "Mo", "Mo", "Mo", "Mo", "Mo", "Mo", "Mo", "Mo", "Mo", "Mo", "Mo", "Mo", "Mo"], "cell": [[9.4533, 0.0, 0.0], [0.0, 9.964653, 0.0], [0.0, 0.0, 18.447028]], "positions": [[1.548194, 3.23792, 14.531502], [3.216206, 1.24454, 15.447668], [3.212031, 4.256594, 16.453423], [1.639948, 2.247562, 17.45753], [0.059626, 0.269994, 18.43901], [3.197458, 3.264934, 0.970688], [1.659593, 1.268881, 1.99019], [1.546386, 4.250112, 2.909293], [3.529548, 2.187839, 4.164813], [1.968704, 0.283429, 13.340038], [2.390534, 3.230106, 12.139391], [0.719285, 1.236318, 11.21995], [3.876894, 4.243985, 10.213307], [2.297833, 2.236352, 9.209614], [0.719601, 0.256037, 8.2367], [3.879142, 3.230435, 7.231797], [2.296587, 1.261276, 6.224168], [2.401991, 4.228286, 5.29417], [3.124286, 8.220116, 14.53534], [4.79043, 6.225487, 15.449611], [4.786734, 9.237693, 16.459052], [3.217446, 7.225973, 17.463913], [1.635133, 5.254389, 18.434989], [4.780833, 8.251806, 1.000232], [3.226508, 6.244793, 2.008486], [3.094747, 9.236519, 2.928839], [5.115402, 7.191212, 4.101259], [3.544782, 5.265168, 13.335214], [3.96498, 8.213988, 12.139815], [2.295695, 6.216995, 11.219381], [5.4516, 9.227703, 10.212738], [3.87305, 7.219001, 9.212087], [2.299538, 5.236789, 8.23215], [5.45267, 8.213444, 7.234121], [3.872589, 6.237564, 6.229797], [3.961469, 9.211931, 5.312064], [4.702175, 3.232055, 14.546452], [6.366432, 1.243894, 15.447522], [6.362751, 4.257375, 16.448959], [4.791308, 2.236642, 17.493491], [3.199116, 0.257157, 18.421311], [6.388642, 3.276494, 0.958871], [4.813689, 1.319042, 1.976852], [4.703055, 4.211512, 2.891307], [6.724004, 2.246723, 4.140119], [5.119463, 0.28538, 13.335948], [5.540959, 3.231815, 12.140696], [3.870649, 1.236007, 11.218809], [7.026629, 4.244479, 10.212603], [5.449381, 2.23695, 9.206449], [3.873076, 0.255539, 8.233374], [7.026712, 3.235813, 7.228134], [5.444948, 1.256837, 6.21333], [5.54471, 4.254584, 5.300484], [6.273339, 8.219744, 14.53401], [7.940991, 6.226165, 15.454212], [7.942996, 9.233606, 16.459432], [6.364904, 7.227089, 17.462415], [4.787791, 5.264411, 18.435366], [7.930641, 8.224332, 0.998055], [6.368436, 6.257622, 2.004266], [6.248357, 9.231208, 2.943858], [8.268329, 7.198556, 4.105132], [6.694597, 5.267733, 13.334271], [7.116062, 8.214928, 12.139386], [5.445621, 6.219215, 11.219524], [8.601826, 9.228611, 10.210722], [7.024512, 7.219848, 9.211396], [5.449797, 5.237475, 8.235315], [8.602258, 8.214131, 7.230273], [7.024023, 6.243984, 6.226593], [7.113102, 9.228236, 5.296087], [7.84914, 3.238555, 14.531012], [0.064796, 1.241858, 15.453635], [0.06157, 4.253677, 16.46013], [7.942234, 2.24683, 17.457503], [6.381021, 0.252442, 18.415123], [0.064035, 3.240465, 0.988758], [7.910781, 1.266787, 1.995968], [7.849677, 4.250801, 2.9072], [0.396039, 2.214142, 4.108477], [8.269131, 0.285142, 13.338537], [8.692585, 3.231578, 12.137832], [7.020683, 1.237365, 11.219184], [0.725003, 4.24464, 10.21239], [8.59893, 2.238047, 9.209625], [7.023201, 0.25892, 8.23218], [0.725176, 3.233156, 7.232405], [8.598839, 1.261845, 6.223087], [8.70164, 4.251654, 5.3011], [-0.031039, 8.216704, 14.521977], [1.639798, 6.227101, 15.452134], [1.63529, 9.235661, 16.463361], [0.065386, 7.239969, 17.459114], [7.940493, 5.250393, 18.435302], [1.635292, 8.225249, 0.996812], [0.068283, 6.253872, 1.997125], [-0.037646, 9.248039, 2.912429], [1.964869, 7.193173, 4.113077], [0.392725, 5.266533, 13.335621], [0.814299, 8.212867, 12.138605], [8.596684, 6.21907, 11.219365], [2.30091, 9.227498, 10.212436], [0.721889, 7.219894, 9.211155], [8.600845, 5.239372, 8.233038], [2.296237, 8.212427, 7.234768], [0.721818, 6.243211, 6.230446], [0.810416, 9.229516, 5.303871]]}, "relaxed_by_dft_angstrom": {"symbols": ["Mo", "Mo", "Mo", "Mo", "Mo", "Mo", "Mo", "Mo", "Mo", "Mo", "Mo", "Mo", "Mo", "Mo", "Mo", "Mo", "Mo", "Mo", "Mo", "Mo", "Mo", "Mo", "Mo", "Mo", "Mo", "Mo", "Mo", "Mo", "Mo", "Mo", "Mo", "Mo", "Mo", "Mo", "Mo", "Mo", "Mo", "Mo", "Mo", "Mo", "Mo", "Mo", "Zn", "Mo", "Mo", "Mo", "Mo", "Mo", "Mo", "Mo", "Mo", "Mo", "Mo", "Mo", "Mo", "Mo", "Mo", "Mo", "Mo", "Mo", "Mo", "Mo", "Mo", "Mo", "Mo", "Mo", "Mo", "Mo", "Mo", "Mo", "Mo", "Mo", "Mo", "Mo", "Mo", "Mo", "Mo", "Mo", "Mo", "Mo", "Mo", "Mo", "Mo", "Mo", "Mo", "Mo", "Mo", "Mo", "Mo", "Mo", "Mo", "Mo", "Mo", "Mo", "Mo", "Mo", "Mo", "Mo", "Mo", "Mo", "Mo", "Mo", "Mo", "Mo", "Mo", "Mo", "Mo", "Mo"], "cell": [[9.4533, 0.0, 0.0], [0.0, 9.964653, 0.0], [0.0, 0.0, 18.447028]], "positions": [[1.547285, 3.241964, 14.532199], [3.217189, 1.245673, 15.443316], [3.211831, 4.255649, 16.450379], [1.633593, 2.251252, 17.451267], [0.0618, 0.2764, 18.441453], [3.188723, 3.27138, 0.969251], [1.679571, 1.277563, 1.98718], [1.545039, 4.249395, 2.916486], [3.533723, 2.164795, 4.165279], [1.964304, 0.27903, 13.34021], [2.39095, 3.22834, 12.141866], [0.716729, 1.234361, 11.220307], [3.877578, 4.241568, 10.214814], [2.299651, 2.234117, 9.209854], [0.72094, 0.256329, 8.23819], [3.88244, 3.228571, 7.231429], [2.288484, 1.255226, 6.224339], [2.407699, 4.217338, 5.292528], [3.124679, 8.215954, 14.534912], [4.791039, 6.224946, 15.451885], [4.785355, 9.235348, 16.454363], [3.219097, 7.227519, 17.467294], [1.63308, 5.257537, 18.433728], [4.775857, 8.263823, 1.002574], [3.231672, 6.243427, 2.01606], [3.109345, 9.252452, 2.935662], [5.120365, 7.194728, 4.100072], [3.543427, 5.264643, 13.333021], [3.964685, 8.215148, 12.141564], [2.292901, 6.213927, 11.218026], [5.451971, 9.226545, 10.212948], [3.872871, 7.216573, 9.211179], [2.299562, 5.233272, 8.22947], [5.452979, 8.211619, 7.237213], [3.870818, 6.2388, 6.22562], [3.956296, 9.204236, 5.315698], [4.699383, 3.232152, 14.545329], [6.367205, 1.247198, 15.442902], [6.35974, 4.25871, 16.445496], [4.792874, 2.235988, 17.492833], [3.192039, 0.25751, 18.41436], [6.381324, 3.282255, 0.961261], [4.816662, 1.317073, 1.944325], [4.716731, 4.191985, 2.893824], [6.719516, 2.241402, 4.141505], [5.115696, 0.281444, 13.336411], [5.542017, 3.23111, 12.141535], [3.868667, 1.233059, 11.21849], [7.027264, 4.243037, 10.21479], [5.450225, 2.23677, 9.205865], [3.873938, 0.255927, 8.232199], [7.029456, 3.236798, 7.230211], [5.439274, 1.254086, 6.208158], [5.540652, 4.26016, 5.303686], [6.270203, 8.220064, 14.533546], [7.940325, 6.227318, 15.457718], [7.941182, 9.23406, 16.457693], [6.365497, 7.225909, 17.463749], [4.788113, 5.269115, 18.440174], [7.934951, 8.222199, 1.000548], [6.369142, 6.264083, 2.001673], [6.257348, 9.239464, 2.949833], [8.260337, 7.204611, 4.104668], [6.693042, 5.270022, 13.332092], [7.117993, 8.217695, 12.143513], [5.442999, 6.218675, 11.219808], [8.600613, 9.227716, 10.213155], [7.025221, 7.219821, 9.213378], [5.451302, 5.238482, 8.235873], [8.602012, 8.210443, 7.234044], [7.023242, 6.243693, 6.228232], [7.110608, 9.232146, 5.301071], [7.84651, 3.241958, 14.532108], [0.067401, 1.243091, 15.455079], [0.058127, 4.25755, 16.458999], [7.943664, 2.247684, 17.452627], [6.389936, 0.25486, 18.40931], [0.06243, 3.24181, 0.989279], [7.909567, 1.270636, 1.997502], [7.849928, 4.255626, 2.912964], [0.395606, 2.206207, 4.105753], [8.264306, 0.288955, 13.340853], [8.692744, 3.231418, 12.139881], [7.018436, 1.235683, 11.218223], [0.725524, 4.243899, 10.215086], [8.600237, 2.238442, 9.211751], [7.024465, 0.259569, 8.232462], [0.728848, 3.234777, 7.233056], [8.595095, 1.263827, 6.229633], [8.712385, 4.243694, 5.296805], [-0.03196, 8.213753, 14.518118], [1.640123, 6.227002, 15.454026], [1.631152, 9.237744, 16.456095], [0.06853, 7.244806, 17.460548], [7.939615, 5.250125, 18.434339], [1.637055, 8.225746, 1.001812], [0.071324, 6.25444, 1.996187], [-0.031019, 9.247898, 2.913237], [1.962189, 7.200501, 4.11265], [0.391156, 5.269697, 13.333229], [0.8139, 8.210508, 12.141215], [8.593182, 6.217715, 11.218626], [2.30018, 9.22548, 10.211852], [0.72072, 7.218634, 9.211031], [8.60146, 5.239052, 8.232901], [2.295655, 8.209631, 7.235803], [0.723358, 6.240189, 6.225835], [0.801613, 9.224577, 5.307687]]}}, {"cell": "clean Σ5(210) tilt boundary", "k_mesh": [4, 5, 2], "energy_eV": -417259.3642981963, "stress_GPa": [[2.1112, -0.0, -0.0], [-0.0, 2.8849, 0.6803], [-0.0, 0.6803, 0.0646]], "total_site_moment_bohr_magnetons": 0.0, "start_made_by": "relaxation in the learned potential PET-OMat", "start_angstrom": {"symbols": ["Mo", "Mo", "Mo", "Mo", "Mo", "Mo", "Mo", "Mo", "Mo", "Mo", "Mo", "Mo", "Mo", "Mo", "Mo", "Mo", "Mo", "Mo", "Mo", "Mo", "Mo", "Mo", "Mo", "Mo", "Mo", "Mo", "Mo", "Mo", "Mo", "Mo", "Mo", "Mo", "Mo", "Mo", "Mo", "Mo", "Mo", "Mo", "Mo", "Mo", "Mo", "Mo", "Mo", "Mo", "Mo", "Mo", "Mo", "Mo", "Mo", "Mo", "Mo", "Mo", "Mo", "Mo", "Mo", "Mo", "Mo", "Mo", "Mo", "Mo", "Mo", "Mo", "Mo", "Mo", "Mo", "Mo", "Mo", "Mo", "Mo", "Mo", "Mo", "Mo", "Mo", "Mo", "Mo", "Mo", "Mo", "Mo", "Mo", "Mo", "Mo", "Mo", "Mo", "Mo"], "cell": [[9.4533, 0.0, 0.0], [0.0, 7.046074, -0.0], [0.0, -3.053299, 20.233088]], "positions": [[2.997783, 3.640136, 15.778866], [1.420515, 1.489416, 16.31053], [2.972782, -0.55738, 17.06934], [1.408091, 4.330616, 17.81642], [2.986838, 2.212335, 18.487894], [1.411616, 0.116367, 19.184777], [2.984653, -1.9943, 19.892651], [1.409103, 5.977842, 0.371061], [2.987166, 3.867176, 1.078935], [1.411288, 1.771207, 1.775817], [2.983641, -0.347074, 2.447291], [1.397232, 4.540922, 3.194372], [2.996065, 2.494126, 3.953182], [1.422233, 0.343406, 4.484846], [1.345103, -1.209489, 15.034734], [1.476311, 3.193314, 13.77445], [9.368434, 0.974636, 13.608447], [1.586668, -1.137845, 12.573951], [9.403434, 3.758377, 11.776877], [1.529087, 1.619054, 11.233586], [9.423526, -0.430827, 10.546249], [1.545776, 4.414369, 9.717463], [9.406837, 2.364488, 9.030125], [1.525684, 0.225165, 8.486834], [0.011118, 5.121387, 7.689761], [1.490684, 3.008906, 6.655264], [9.354061, 0.790228, 6.489261], [2.920653, 5.193031, 5.228978], [6.148883, 3.640136, 15.778866], [4.571615, 1.489416, 16.31053], [6.123882, -0.55738, 17.06934], [4.559191, 4.330616, 17.81642], [6.137938, 2.212335, 18.487894], [4.562716, 0.116367, 19.184777], [6.135753, -1.9943, 19.892651], [4.560203, 5.977842, 0.371061], [6.138266, 3.867176, 1.078935], [4.562388, 1.771207, 1.775817], [6.134741, -0.347074, 2.447291], [4.548332, 4.540922, 3.194372], [6.147165, 2.494126, 3.953182], [4.573333, 0.343406, 4.484846], [4.496203, -1.209489, 15.034734], [4.627411, 3.193314, 13.77445], [3.066234, 0.974636, 13.608447], [4.737768, -1.137845, 12.573951], [3.101234, 3.758377, 11.776877], [4.680187, 1.619054, 11.233586], [3.121326, -0.430827, 10.546249], [4.696876, 4.414369, 9.717463], [3.104637, 2.364488, 9.030125], [4.676784, 0.225165, 8.486834], [3.162218, 5.121387, 7.689761], [4.641784, 3.008906, 6.655264], [3.051861, 0.790228, 6.489261], [6.071753, 5.193031, 5.228978], [9.299983, 3.640136, 15.778866], [7.722715, 1.489416, 16.31053], [9.274982, -0.55738, 17.06934], [7.710291, 4.330616, 17.81642], [9.289038, 2.212335, 18.487894], [7.713816, 0.116367, 19.184777], [9.286853, -1.9943, 19.892651], [7.711303, 5.977842, 0.371061], [9.289366, 3.867176, 1.078935], [7.713488, 1.771207, 1.775817], [9.285841, -0.347074, 2.447291], [7.699432, 4.540922, 3.194372], [9.298265, 2.494126, 3.953182], [7.724433, 0.343406, 4.484846], [7.647303, -1.209489, 15.034734], [7.778511, 3.193314, 13.77445], [6.217334, 0.974636, 13.608447], [7.888868, -1.137845, 12.573951], [6.252334, 3.758377, 11.776877], [7.831287, 1.619054, 11.233586], [6.272426, -0.430827, 10.546249], [7.847976, 4.414369, 9.717463], [6.255737, 2.364488, 9.030125], [7.827884, 0.225165, 8.486834], [6.313318, 5.121387, 7.689761], [7.792884, 3.008906, 6.655264], [6.202961, 0.790228, 6.489261], [9.222853, 5.193031, 5.228978]]}, "relaxed_by_dft_angstrom": {"symbols": ["Mo", "Mo", "Mo", "Mo", "Mo", "Mo", "Mo", "Mo", "Mo", "Mo", "Mo", "Mo", "Mo", "Mo", "Mo", "Mo", "Mo", "Mo", "Mo", "Mo", "Mo", "Mo", "Mo", "Mo", "Mo", "Mo", "Mo", "Mo", "Mo", "Mo", "Mo", "Mo", "Mo", "Mo", "Mo", "Mo", "Mo", "Mo", "Mo", "Mo", "Mo", "Mo", "Mo", "Mo", "Mo", "Mo", "Mo", "Mo", "Mo", "Mo", "Mo", "Mo", "Mo", "Mo", "Mo", "Mo", "Mo", "Mo", "Mo", "Mo", "Mo", "Mo", "Mo", "Mo", "Mo", "Mo", "Mo", "Mo", "Mo", "Mo", "Mo", "Mo", "Mo", "Mo", "Mo", "Mo", "Mo", "Mo", "Mo", "Mo", "Mo", "Mo", "Mo", "Mo"], "cell": [[9.4533, 0.0, 0.0], [0.0, 7.046074, 0.0], [0.0, -3.053299, 20.233088]], "positions": [[2.954539, 3.603822, 15.80185], [1.395892, 1.450351, 16.31299], [2.915157, -0.58458, 17.067866], [1.364966, 4.325785, 17.814678], [2.950247, 2.198098, 18.488725], [1.375812, 0.106427, 19.184645], [2.944017, -1.994581, 19.902513], [1.368467, 5.978123, 0.361198], [2.951362, 3.877115, 1.079066], [1.374697, 1.785444, 1.774987], [2.940516, -0.342243, 2.449033], [1.339607, 4.568123, 3.195846], [2.971442, 2.533191, 3.950722], [1.378989, 0.37972, 4.461862], [1.226199, -1.214053, 15.004457], [1.498674, 3.257589, 13.785637], [9.393061, 1.011698, 13.588055], [1.709827, -1.13447, 12.574357], [9.481789, 3.753177, 11.771745], [1.596245, 1.622353, 11.228971], [9.508416, -0.436899, 10.548384], [1.630666, 4.420441, 9.715327], [9.473995, 2.361189, 9.034741], [1.604039, 0.230365, 8.491966], [0.134277, 5.118012, 7.689355], [1.515311, 2.971844, 6.675657], [9.376424, 0.725953, 6.478075], [2.801749, 5.197595, 5.259254], [6.105639, 3.603822, 15.80185], [4.546992, 1.450351, 16.31299], [6.066257, -0.58458, 17.067866], [4.516066, 4.325785, 17.814678], [6.101347, 2.198098, 18.488725], [4.526912, 0.106427, 19.184645], [6.095117, -1.994581, 19.902513], [4.519567, 5.978123, 0.361198], [6.102462, 3.877115, 1.079066], [4.525797, 1.785444, 1.774987], [6.091616, -0.342243, 2.449033], [4.490707, 4.568123, 3.195846], [6.122542, 2.533191, 3.950722], [4.530089, 0.37972, 4.461862], [4.377299, -1.214053, 15.004457], [4.649774, 3.257589, 13.785637], [3.090861, 1.011698, 13.588055], [4.860927, -1.13447, 12.574357], [3.179589, 3.753177, 11.771745], [4.747345, 1.622353, 11.228971], [3.206216, -0.436899, 10.548384], [4.781766, 4.420441, 9.715327], [3.171795, 2.361189, 9.034741], [4.755139, 0.230365, 8.491966], [3.285377, 5.118012, 7.689355], [4.666411, 2.971844, 6.675657], [3.074224, 0.725953, 6.478075], [5.952849, 5.197595, 5.259254], [9.256739, 3.603822, 15.80185], [7.698092, 1.450351, 16.31299], [9.217357, -0.58458, 17.067866], [7.667166, 4.325785, 17.814678], [9.252447, 2.198098, 18.488725], [7.678012, 0.106427, 19.184645], [9.246217, -1.994581, 19.902513], [7.670667, 5.978123, 0.361198], [9.253562, 3.877115, 1.079066], [7.676897, 1.785444, 1.774987], [9.242716, -0.342243, 2.449033], [7.641807, 4.568123, 3.195846], [9.273642, 2.533191, 3.950722], [7.681189, 0.37972, 4.461862], [7.528399, -1.214053, 15.004457], [7.800874, 3.257589, 13.785637], [6.241961, 1.011698, 13.588055], [8.012027, -1.13447, 12.574357], [6.330689, 3.753177, 11.771745], [7.898445, 1.622353, 11.228971], [6.357316, -0.436899, 10.548384], [7.932866, 4.420441, 9.715327], [6.322895, 2.361189, 9.034741], [7.906239, 0.230365, 8.491966], [6.436477, 5.118012, 7.689355], [7.817511, 2.971844, 6.675657], [6.225324, 0.725953, 6.478075], [9.103949, 5.197595, 5.259254]]}}, {"cell": "Σ5(210) tilt boundary with one Zn", "site": "in place of one Mo, 0.2 Å from site 1, 12 neighbours at 2.54–3.20 Å and the next at 4.19", "energy_from_the_grain_eV": -0.955, "k_mesh": [4, 5, 2], "energy_eV": -415617.8914632431, "stress_GPa": [[2.207, 0.0552, -0.1902], [0.0552, 3.1739, 0.2467], [-0.1902, 0.2467, 1.0538]], "total_site_moment_bohr_magnetons": 0.0, "start_made_by": "relaxation in the learned potential PET-OMat", "start_angstrom": {"symbols": ["Mo", "Mo", "Mo", "Mo", "Mo", "Mo", "Mo", "Mo", "Mo", "Mo", "Mo", "Mo", "Mo", "Mo", "Mo", "Mo", "Mo", "Mo", "Mo", "Mo", "Mo", "Mo", "Mo", "Mo", "Mo", "Mo", "Zn", "Mo", "Mo", "Mo", "Mo", "Mo", "Mo", "Mo", "Mo", "Mo", "Mo", "Mo", "Mo", "Mo", "Mo", "Mo", "Mo", "Mo", "Mo", "Mo", "Mo", "Mo", "Mo", "Mo", "Mo", "Mo", "Mo", "Mo", "Mo", "Mo", "Mo", "Mo", "Mo", "Mo", "Mo", "Mo", "Mo", "Mo", "Mo", "Mo", "Mo", "Mo", "Mo", "Mo", "Mo", "Mo", "Mo", "Mo", "Mo", "Mo", "Mo", "Mo", "Mo", "Mo", "Mo", "Mo", "Mo", "Mo"], "cell": [[9.4533, 0.0, 0.0], [0.0, 7.046074, 0.0], [0.0, -3.053299, 20.233088]], "positions": [[2.945684, 3.576899, 15.819578], [1.385503, 1.421773, 16.317759], [2.889821, -0.618231, 17.088042], [1.345064, 4.295601, 17.831474], [2.930529, 2.165493, 18.502589], [1.353503, 0.07509, 19.200101], [2.918431, -2.030162, 19.924047], [1.340168, 5.941859, 0.38533], [2.921809, 3.844928, 1.092026], [1.34713, 1.747409, 1.795622], [2.908527, -0.380592, 2.466975], [1.300258, 4.53183, 3.230119], [2.932555, 2.493677, 3.951113], [1.363609, 0.341716, 4.491138], [1.185144, -1.2167, 14.999261], [1.518034, 3.277966, 13.789737], [9.422147, 1.030429, 13.571714], [1.763969, -1.110184, 12.575145], [9.525874, 3.766987, 11.753175], [1.637981, 1.649671, 11.222983], [9.56042, -0.396963, 10.535219], [1.683405, 4.453082, 9.712884], [9.5183, 2.392661, 8.951042], [1.656825, 0.286414, 8.493781], [0.234402, 5.198042, 7.717385], [1.53708, 3.0873, 6.670755], [9.36875, 0.859582, 6.487552], [2.740344, 5.192739, 5.279021], [6.100041, 3.578582, 15.819595], [4.537445, 1.42112, 16.318343], [6.044732, -0.617591, 17.086304], [4.497696, 4.296763, 17.825618], [6.081369, 2.164998, 18.502076], [4.506436, 0.072494, 19.19718], [6.07184, -2.032083, 19.918915], [4.49261, 5.938333, 0.367425], [6.076848, 3.844127, 1.091029], [4.496632, 1.748324, 1.784097], [6.058029, -0.382587, 2.464918], [4.453068, 4.530711, 3.209315], [6.092244, 2.499265, 3.942072], [4.505376, 0.346059, 4.478176], [4.335058, -1.218277, 15.003937], [4.671324, 3.270781, 13.792862], [3.118823, 1.028269, 13.580343], [4.928226, -1.112655, 12.597665], [3.221496, 3.781204, 11.779517], [4.792092, 1.644488, 11.236876], [3.261995, -0.414179, 10.547115], [4.842394, 4.447292, 9.726053], [3.217981, 2.395532, 9.04434], [4.800378, 0.260504, 8.498775], [3.368547, 5.169064, 7.710064], [4.681586, 3.023725, 6.736465], [3.116256, 0.793035, 6.489248], [5.87719, 5.20387, 5.282113], [9.249865, 3.577989, 15.821605], [7.690141, 1.422258, 16.317874], [9.193978, -0.618298, 17.084271], [7.649387, 4.296745, 17.830404], [9.232308, 2.16186, 18.508187], [7.658459, 0.074406, 19.200546], [9.223027, -2.029983, 19.922548], [7.647592, 5.943006, 0.383374], [9.225757, 3.837682, 1.118566], [7.649406, 1.748058, 1.791397], [9.214891, -0.364718, 2.486658], [7.609973, 4.53245, 3.233143], [9.246594, 2.487272, 4.020111], [7.642665, 0.350332, 4.474167], [7.485398, -1.21475, 14.996407], [7.826553, 3.279617, 13.790862], [6.273932, 1.030973, 13.580172], [8.078549, -1.116183, 12.571569], [6.376706, 3.774587, 11.775356], [7.946715, 1.647317, 11.224742], [6.408559, -0.415576, 10.548591], [7.994263, 4.447847, 9.710878], [6.382331, 2.390112, 9.028256], [7.939078, 0.265902, 8.499013], [6.526558, 5.164637, 7.702351], [7.786194, 3.112647, 6.282837], [6.2102, 0.792129, 6.47996], [9.029135, 5.236651, 5.287959]]}, "relaxed_by_dft_angstrom": {"symbols": ["Mo", "Mo", "Mo", "Mo", "Mo", "Mo", "Mo", "Mo", "Mo", "Mo", "Mo", "Mo", "Mo", "Mo", "Mo", "Mo", "Mo", "Mo", "Mo", "Mo", "Mo", "Mo", "Mo", "Mo", "Mo", "Mo", "Zn", "Mo", "Mo", "Mo", "Mo", "Mo", "Mo", "Mo", "Mo", "Mo", "Mo", "Mo", "Mo", "Mo", "Mo", "Mo", "Mo", "Mo", "Mo", "Mo", "Mo", "Mo", "Mo", "Mo", "Mo", "Mo", "Mo", "Mo", "Mo", "Mo", "Mo", "Mo", "Mo", "Mo", "Mo", "Mo", "Mo", "Mo", "Mo", "Mo", "Mo", "Mo", "Mo", "Mo", "Mo", "Mo", "Mo", "Mo", "Mo", "Mo", "Mo", "Mo", "Mo", "Mo", "Mo", "Mo", "Mo", "Mo"], "cell": [[9.4533, 0.0, 0.0], [0.0, 7.046074, 0.0], [0.0, -3.053299, 20.233088]], "positions": [[2.953871, 3.567147, 15.823106], [1.38919, 1.412731, 16.316062], [2.894912, -0.624695, 17.088443], [1.349157, 4.284624, 17.836025], [2.93224, 2.153488, 18.505963], [1.355764, 0.063161, 19.201769], [2.918874, -2.044859, 19.920457], [1.344484, 5.927822, 0.393208], [2.921548, 3.826133, 1.094946], [1.346209, 1.726768, 1.801878], [2.913853, -0.395203, 2.469363], [1.313859, 4.500667, 3.245599], [2.929401, 2.458014, 3.941696], [1.380457, 0.304615, 4.519914], [1.201993, -1.233333, 14.999827], [1.524599, 3.267556, 13.78796], [9.413875, 1.032653, 13.556498], [1.726371, -1.091525, 12.563706], [9.517792, 3.789708, 11.753355], [1.630286, 1.671351, 11.208961], [9.543619, -0.377527, 10.524995], [1.677144, 4.466787, 9.707401], [9.509879, 2.417159, 8.941372], [1.642772, 0.306223, 8.47081], [0.209114, 5.236548, 7.700582], [1.539345, 3.114778, 6.618986], [9.372702, 0.951216, 6.495004], [2.784812, 5.176461, 5.274319], [6.109137, 3.56883, 15.824463], [4.543588, 1.412151, 16.317757], [6.051196, -0.625513, 17.087764], [4.501988, 4.286306, 17.830705], [6.083436, 2.153786, 18.506213], [4.507389, 0.061504, 19.196177], [6.072971, -2.046365, 19.921704], [4.496813, 5.924243, 0.378079], [6.07705, 3.826865, 1.095465], [4.498883, 1.730959, 1.78674], [6.069709, -0.396219, 2.474272], [4.471674, 4.504034, 3.21839], [6.091537, 2.464918, 3.944351], [4.511468, 0.315067, 4.48734], [4.359818, -1.23597, 15.002728], [4.679876, 3.265972, 13.794137], [3.112519, 1.025437, 13.561826], [4.890929, -1.09591, 12.588361], [3.214578, 3.809664, 11.786192], [4.78733, 1.669942, 11.235604], [3.242517, -0.390729, 10.543695], [4.831698, 4.464553, 9.72602], [3.210228, 2.423353, 9.045225], [4.782997, 0.285843, 8.504235], [3.348896, 5.204302, 7.717488], [4.683493, 3.074662, 6.712446], [3.114087, 0.838054, 6.494162], [5.911406, 5.197762, 5.267484], [9.257834, 3.570668, 15.824538], [7.695098, 1.413128, 16.320122], [9.199252, -0.625345, 17.083526], [7.654165, 4.285598, 17.837673], [9.233066, 2.151154, 18.513988], [7.660539, 0.061634, 19.206045], [9.224186, -2.04281, 19.922834], [7.652068, 5.927559, 0.394686], [9.226314, 3.819184, 1.126283], [7.651973, 1.726426, 1.803705], [9.223398, -0.380436, 2.494248], [7.628152, 4.502389, 3.241958], [9.246182, 2.443998, 4.035519], [7.657164, 0.317618, 4.51446], [7.506491, -1.233349, 14.998956], [7.838723, 3.267183, 13.792218], [6.270485, 1.034171, 13.569006], [8.040887, -1.098807, 12.557798], [6.374233, 3.802669, 11.781435], [7.942398, 1.670653, 11.211767], [6.395418, -0.389075, 10.544288], [7.983704, 4.462273, 9.691372], [6.370289, 2.410557, 9.030595], [7.9228, 0.293634, 8.472072], [6.495655, 5.191675, 7.69768], [7.771258, 3.120978, 6.304467], [6.188957, 0.821638, 6.492907], [9.075171, 5.243517, 5.282432]]}}, {"cell": "Σ5(210) tilt boundary with one Zn", "site": "interstitial, 10 neighbours at 2.45–2.91 Å and the next at 3.97", "energy_from_the_grain_eV": -0.657, "k_mesh": [4, 5, 2], "energy_eV": -420585.07782216684, "stress_GPa": [[-0.9319, 0.0717, -0.9677], [0.0717, 1.326, 0.7034], [-0.9677, 0.7034, -3.0139]], "total_site_moment_bohr_magnetons": 0.0, "start_made_by": "relaxation in the learned potential PET-OMat", "start_angstrom": {"symbols": ["Mo", "Mo", "Mo", "Mo", "Mo", "Mo", "Mo", "Mo", "Mo", "Mo", "Mo", "Mo", "Mo", "Mo", "Mo", "Mo", "Mo", "Mo", "Mo", "Mo", "Mo", "Mo", "Mo", "Mo", "Mo", "Mo", "Mo", "Mo", "Mo", "Mo", "Mo", "Mo", "Mo", "Mo", "Mo", "Mo", "Mo", "Mo", "Mo", "Mo", "Mo", "Mo", "Mo", "Mo", "Mo", "Mo", "Mo", "Mo", "Mo", "Mo", "Mo", "Mo", "Mo", "Mo", "Mo", "Mo", "Mo", "Mo", "Mo", "Mo", "Mo", "Mo", "Mo", "Mo", "Mo", "Mo", "Mo", "Mo", "Mo", "Mo", "Mo", "Mo", "Mo", "Mo", "Mo", "Mo", "Mo", "Mo", "Mo", "Mo", "Mo", "Mo", "Mo", "Mo", "Zn"], "cell": [[9.4533, 0.0, 0.0], [0.0, 7.046074, 0.0], [0.0, -3.053299, 20.233088]], "positions": [[3.008621, 3.506897, 15.89937], [1.428673, 1.349097, 16.358185], [2.994617, -0.700218, 17.308842], [1.414086, 4.257647, 17.868286], [2.988866, 2.106059, 18.558234], [1.396666, 0.031392, 19.251056], [2.985406, -2.094553, 20.000214], [1.411687, 5.897818, 0.410515], [2.989071, 3.805298, 1.145414], [1.416233, 1.708053, 1.817474], [2.985806, -0.414027, 2.506227], [1.397023, 4.503248, 3.245508], [3.006226, 2.4754, 3.968891], [1.411682, 0.314254, 4.515528], [2.001224, -1.064124, 14.99054], [1.488849, 3.328077, 13.824131], [9.358639, 1.11053, 13.546346], [1.632976, -0.966076, 12.440454], [9.412331, 3.907128, 11.785668], [1.515435, 1.806349, 11.20672], [9.418864, -0.266936, 10.515467], [1.541312, 4.580901, 9.717298], [9.401107, 2.537076, 9.005304], [1.540131, 0.411703, 8.481985], [0.003867, 5.2772, 7.744704], [1.48885, 3.066835, 6.314287], [9.356343, 0.817782, 6.482374], [2.911859, 5.196264, 5.293521], [6.119473, 3.506897, 15.89937], [4.582723, 1.334072, 16.31937], [6.104715, -0.700218, 17.308842], [4.564174, 4.225537, 17.907155], [6.152586, 2.106059, 18.558234], [4.571517, 0.038081, 19.298359], [6.147928, -2.094553, 20.000214], [4.566667, 5.895765, 0.431193], [6.153963, 3.805298, 1.145414], [4.570726, 1.706746, 1.831025], [6.142542, -0.414027, 2.506227], [4.549666, 4.499837, 3.251435], [6.15922, 2.4754, 3.968891], [4.564047, 0.316079, 4.507894], [4.488323, -1.135434, 15.058812], [4.629693, 3.480525, 13.833135], [3.09192, 1.163942, 13.477774], [4.730517, -0.962416, 12.57494], [3.114433, 3.93002, 11.793155], [4.674457, 1.818161, 11.222567], [3.128404, -0.254299, 10.50772], [4.692214, 4.592908, 9.73269], [3.097671, 2.53592, 9.023016], [4.685681, 0.399927, 8.49094], [3.152462, 5.280209, 7.73023], [4.631989, 3.132789, 6.771095], [3.067098, 0.839509, 6.483511], [6.064787, 5.196264, 5.293521], [9.290697, 3.464533, 15.933287], [7.736773, 1.349097, 16.358185], [9.276316, -0.695639, 16.975691], [7.714262, 4.257647, 17.868286], [9.297376, 2.090291, 18.541934], [7.746368, 0.031392, 19.251056], [9.293317, -2.07947, 19.930684], [7.721647, 5.897818, 0.410515], [9.298167, 3.801012, 1.133552], [7.725219, 1.708053, 1.817474], [9.290824, -0.40808, 2.496649], [7.702309, 4.503248, 3.245508], [9.309373, 2.47117, 3.959523], [7.716412, 0.314254, 4.515528], [6.975422, -1.064124, 14.99054], [7.770537, 3.328077, 13.824131], [6.172058, 1.163942, 13.477774], [7.828058, -0.966076, 12.440454], [6.256929, 3.93002, 11.793155], [7.833479, 1.806349, 11.20672], [6.256024, -0.254299, 10.50772], [7.843116, 4.580901, 9.717298], [6.251243, 2.53592, 9.023016], [7.831231, 0.411703, 8.481985], [6.308572, 5.280209, 7.73023], [7.775128, 3.066835, 6.314287], [6.192288, 0.839509, 6.483511], [9.214973, 5.184866, 5.314142], [9.333964, -1.662696, 14.230362]]}, "relaxed_by_dft_angstrom": {"symbols": ["Mo", "Mo", "Mo", "Mo", "Mo", "Mo", "Mo", "Mo", "Mo", "Mo", "Mo", "Mo", "Mo", "Mo", "Mo", "Mo", "Mo", "Mo", "Mo", "Mo", "Mo", "Mo", "Mo", "Mo", "Mo", "Mo", "Mo", "Mo", "Mo", "Mo", "Mo", "Mo", "Mo", "Mo", "Mo", "Mo", "Mo", "Mo", "Mo", "Mo", "Mo", "Mo", "Mo", "Mo", "Mo", "Mo", "Mo", "Mo", "Mo", "Mo", "Mo", "Mo", "Mo", "Mo", "Mo", "Mo", "Mo", "Mo", "Mo", "Mo", "Mo", "Mo", "Mo", "Mo", "Mo", "Mo", "Mo", "Mo", "Mo", "Mo", "Mo", "Mo", "Mo", "Mo", "Mo", "Mo", "Mo", "Mo", "Mo", "Mo", "Mo", "Mo", "Mo", "Mo", "Zn"], "cell": [[9.4533, 0.0, 0.0], [0.0, 7.046074, 0.0], [0.0, -3.053299, 20.233088]], "positions": [[3.04876, 3.550812, 15.874697], [1.446823, 1.36371, 16.368336], [3.032835, -0.673175, 17.322478], [1.43704, 4.262733, 17.866884], [2.996543, 2.118024, 18.552991], [1.39672, 0.033519, 19.25288], [2.985365, -2.099937, 19.993181], [1.406311, 5.896808, 0.413336], [2.973698, 3.794596, 1.140932], [1.392914, 1.69118, 1.821624], [2.960036, -0.421536, 2.506891], [1.36488, 4.482945, 3.241447], [2.959357, 2.439097, 3.964354], [1.37594, 0.275746, 4.531621], [2.142028, -1.029508, 15.032299], [1.490752, 3.264752, 13.830534], [9.372337, 1.10416, 13.514271], [1.563633, -0.972179, 12.443757], [9.387055, 3.933898, 11.799329], [1.515013, 1.817028, 11.202503], [9.408101, -0.254311, 10.524739], [1.566835, 4.592957, 9.711046], [9.403395, 2.564537, 9.021612], [1.543501, 0.432935, 8.489756], [0.082787, 5.299398, 7.720288], [1.465262, 3.081251, 6.272532], [9.328298, 0.837065, 6.494715], [2.851985, 5.180082, 5.26595], [6.164683, 3.53464, 15.879865], [4.593929, 1.362943, 16.327528], [6.146347, -0.671578, 17.309282], [4.587466, 4.222626, 17.912498], [6.157008, 2.116532, 18.553521], [4.574627, 0.03648, 19.295879], [6.142544, -2.100046, 19.99291], [4.561181, 5.888088, 0.439498], [6.142062, 3.7951, 1.14215], [4.550237, 1.695672, 1.835515], [6.115594, -0.421591, 2.511079], [4.519202, 4.479418, 3.259274], [6.123322, 2.433142, 3.967031], [4.523772, 0.287449, 4.531529], [4.615578, -1.174723, 15.111589], [4.643196, 3.386692, 13.827389], [3.102647, 1.130201, 13.476102], [4.674056, -0.982364, 12.587509], [3.085859, 3.94635, 11.803688], [4.673157, 1.82368, 11.215289], [3.11382, -0.241587, 10.507636], [4.710125, 4.600102, 9.733463], [3.10158, 2.56868, 9.027335], [4.685592, 0.408604, 8.503865], [3.226866, 5.298045, 7.721599], [4.614686, 3.155293, 6.765949], [3.028906, 0.879784, 6.498992], [5.992179, 5.173979, 5.27833], [9.329156, 3.499501, 15.902227], [7.752805, 1.357536, 16.365201], [9.317715, -0.670538, 16.973942], [7.737246, 4.264327, 17.868112], [9.301562, 2.100787, 18.535274], [7.742889, 0.03458, 19.253886], [9.29148, -2.078346, 19.926622], [7.714076, 5.896054, 0.414941], [9.282877, 3.793835, 1.12825], [7.704856, 1.693281, 1.823433], [9.263978, -0.413535, 2.497272], [7.676244, 4.48612, 3.246773], [9.268632, 2.432305, 3.960633], [7.679705, 0.275289, 4.533493], [7.105852, -1.080625, 15.026548], [7.78985, 3.265031, 13.825322], [6.196313, 1.126546, 13.474019], [7.759489, -0.965858, 12.432341], [6.242596, 3.945239, 11.801493], [7.828563, 1.821246, 11.200201], [6.246151, -0.242115, 10.495674], [7.857338, 4.595674, 9.700601], [6.247811, 2.569124, 9.017968], [7.836913, 0.440521, 8.494387], [6.398879, 5.305316, 7.696225], [7.739572, 3.069174, 6.282582], [6.167863, 0.853675, 6.503657], [9.154029, 5.17282, 5.293222], [9.365259, -1.650627, 14.236893]]}}, {"cell": "Σ5(210) tilt boundary with one Zn", "site": "in place of one Mo, 0.1 Å from site 4, 12 neighbours at 2.56–3.25 Å and the next at 3.85", "energy_from_the_grain_eV": -0.611, "k_mesh": [4, 5, 2], "energy_eV": -415617.5582958754, "stress_GPa": [[2.3097, -0.0539, 0.366], [-0.0539, 2.9125, 0.3327], [0.366, 0.3327, -0.3054]], "total_site_moment_bohr_magnetons": 0.0, "start_made_by": "relaxation in the learned potential PET-OMat", "start_angstrom": {"symbols": ["Mo", "Mo", "Mo", "Mo", "Mo", "Mo", "Mo", "Mo", "Mo", "Mo", "Mo", "Mo", "Mo", "Mo", "Mo", "Mo", "Mo", "Mo", "Mo", "Mo", "Mo", "Mo", "Mo", "Mo", "Zn", "Mo", "Mo", "Mo", "Mo", "Mo", "Mo", "Mo", "Mo", "Mo", "Mo", "Mo", "Mo", "Mo", "Mo", "Mo", "Mo", "Mo", "Mo", "Mo", "Mo", "Mo", "Mo", "Mo", "Mo", "Mo", "Mo", "Mo", "Mo", "Mo", "Mo", "Mo", "Mo", "Mo", "Mo", "Mo", "Mo", "Mo", "Mo", "Mo", "Mo", "Mo", "Mo", "Mo", "Mo", "Mo", "Mo", "Mo", "Mo", "Mo", "Mo", "Mo", "Mo", "Mo", "Mo", "Mo", "Mo", "Mo", "Mo", "Mo"], "cell": [[9.4533, 0.0, 0.0], [0.0, 7.046074, 0.0], [0.0, -3.053299, 20.233088]], "positions": [[2.990725, 3.580175, 15.819791], [1.433566, 1.426836, 16.319897], [2.974881, -0.616297, 17.089525], [1.414031, 4.2934, 17.832522], [2.996437, 2.164033, 18.49892], [1.42205, 0.071523, 19.197784], [2.993608, -2.03476, 19.917954], [1.417543, 5.935727, 0.378348], [2.998487, 3.838018, 1.08671], [1.421634, 1.740856, 1.786747], [2.988392, -0.382269, 2.464268], [1.394724, 4.530172, 3.227277], [3.00853, 2.481812, 3.943982], [1.410826, 0.326997, 4.49835], [1.340291, -1.217686, 15.021989], [1.478099, 3.291688, 13.796904], [9.360389, 1.032217, 13.547701], [1.575932, -1.091719, 12.587122], [9.414081, 3.796124, 11.789062], [1.520215, 1.665379, 11.233703], [9.420614, -0.401473, 10.534928], [1.553441, 4.456464, 9.758928], [9.402857, 2.439845, 9.028895], [1.535542, 0.275019, 8.506136], [0.005617, 5.101473, 7.747686], [1.491373, 3.042935, 6.265725], [9.358093, 0.810785, 6.514057], [2.92987, 5.18532, 5.274792], [6.140869, 3.580175, 15.819791], [4.584473, 1.426509, 16.321564], [6.127951, -0.616297, 17.089525], [4.565924, 4.294281, 17.831744], [6.148515, 2.164033, 18.49892], [4.573267, 0.073548, 19.199517], [6.143227, -2.03476, 19.917954], [4.568417, 5.935811, 0.374306], [6.148047, 3.838018, 1.08671], [4.572476, 1.739611, 1.783752], [6.143456, -0.382269, 2.464268], [4.551416, 4.525334, 3.20394], [6.160416, 2.481812, 3.943982], [4.565797, 0.334133, 4.492617], [4.490073, -1.217503, 15.027412], [4.631443, 3.282616, 13.806166], [3.057549, 1.042712, 13.594202], [4.732267, -1.0921, 12.589015], [3.113075, 3.792784, 11.790235], [4.676207, 1.667339, 11.237981], [3.119152, -0.384124, 10.564109], [4.693964, 4.474037, 9.742093], [3.095039, 2.412455, 9.039168], [4.687431, 0.280337, 8.499404], [3.163143, 5.184393, 7.746588], [4.633739, 3.049516, 6.793216], [3.053673, 0.786357, 6.491101], [6.050276, 5.18532, 5.274792], [9.292447, 3.579705, 15.822861], [7.73538, 1.426836, 16.319897], [9.278066, -0.615263, 17.088451], [7.717818, 4.2934, 17.832522], [9.299126, 2.161515, 18.500752], [7.724484, 0.071523, 19.197784], [9.295067, -2.035261, 19.911316], [7.719292, 5.935727, 0.378348], [9.299917, 3.836919, 1.092084], [7.723318, 1.740856, 1.786747], [9.292574, -0.381959, 2.462093], [7.708109, 4.530172, 3.227277], [9.311123, 2.468637, 3.932501], [7.720769, 0.326997, 4.49835], [7.639856, -1.217686, 15.021989], [7.784787, 3.291688, 13.796904], [6.209929, 1.042712, 13.594202], [7.888602, -1.091719, 12.587122], [6.261787, 3.792784, 11.790235], [7.832199, 1.665379, 11.233703], [6.268777, -0.384124, 10.564109], [7.834487, 4.456464, 9.758928], [6.257375, 2.412455, 9.039168], [7.83932, 0.275019, 8.506136], [6.301391, 5.184393, 7.746588], [7.776105, 3.042935, 6.265725], [6.209213, 0.786357, 6.491101], [9.216723, 5.211298, 5.217145]]}, "relaxed_by_dft_angstrom": {"symbols": ["Mo", "Mo", "Mo", "Mo", "Mo", "Mo", "Mo", "Mo", "Mo", "Mo", "Mo", "Mo", "Mo", "Mo", "Mo", "Mo", "Mo", "Mo", "Mo", "Mo", "Mo", "Mo", "Mo", "Mo", "Zn", "Mo", "Mo", "Mo", "Mo", "Mo", "Mo", "Mo", "Mo", "Mo", "Mo", "Mo", "Mo", "Mo", "Mo", "Mo", "Mo", "Mo", "Mo", "Mo", "Mo", "Mo", "Mo", "Mo", "Mo", "Mo", "Mo", "Mo", "Mo", "Mo", "Mo", "Mo", "Mo", "Mo", "Mo", "Mo", "Mo", "Mo", "Mo", "Mo", "Mo", "Mo", "Mo", "Mo", "Mo", "Mo", "Mo", "Mo", "Mo", "Mo", "Mo", "Mo", "Mo", "Mo", "Mo", "Mo", "Mo", "Mo", "Mo", "Mo"], "cell": [[9.4533, 0.0, 0.0], [0.0, 7.046074, 0.0], [0.0, -3.053299, 20.233088]], "positions": [[2.959007, 3.566386, 15.822205], [1.405977, 1.411765, 16.321894], [2.91368, -0.629595, 17.086936], [1.371489, 4.282624, 17.834705], [2.959622, 2.150562, 18.498002], [1.38903, 0.057978, 19.196012], [2.958491, -2.045164, 19.911034], [1.383597, 5.924695, 0.377681], [2.963702, 3.824333, 1.087512], [1.388328, 1.721237, 1.78643], [2.96521, -0.387718, 2.46091], [1.373679, 4.516213, 3.218246], [2.973337, 2.446282, 3.935823], [1.394708, 0.298695, 4.523476], [1.208096, -1.23343, 15.00952], [1.507044, 3.263934, 13.800142], [9.388268, 1.020977, 13.532355], [1.684709, -1.087812, 12.579631], [9.471983, 3.816781, 11.809745], [1.577753, 1.673609, 11.227426], [9.492895, -0.405002, 10.517741], [1.621934, 4.463722, 9.752334], [9.462928, 2.447506, 9.066641], [1.573769, 0.269934, 8.485022], [0.011042, 5.107749, 7.758607], [1.490981, 3.103856, 6.203679], [9.376875, 0.969416, 6.537508], [2.92015, 5.183458, 5.240551], [6.111775, 3.576177, 15.818114], [4.552653, 1.414915, 16.316651], [6.066106, -0.626065, 17.084575], [4.522674, 4.283143, 17.833366], [6.111688, 2.152888, 18.494895], [4.539852, 0.062359, 19.193703], [6.104615, -2.047653, 19.912368], [4.535401, 5.921876, 0.377284], [6.111074, 3.822807, 1.083746], [4.543163, 1.723442, 1.781493], [6.117624, -0.394718, 2.467638], [4.539317, 4.506921, 3.206845], [6.137794, 2.450787, 3.937471], [4.554384, 0.315563, 4.503712], [4.363654, -1.229547, 15.021009], [4.648732, 3.26684, 13.812266], [3.08412, 1.032814, 13.586825], [4.843154, -1.082543, 12.602237], [3.17177, 3.809451, 11.794959], [4.733081, 1.674896, 11.241329], [3.188447, -0.372004, 10.561523], [4.759103, 4.486825, 9.752004], [3.150469, 2.433452, 9.03499], [4.738139, 0.28359, 8.509352], [3.26142, 5.221488, 7.736935], [4.662105, 3.081674, 6.805462], [3.068078, 0.855467, 6.509657], [6.011383, 5.190675, 5.279266], [9.264591, 3.566352, 15.826879], [7.70477, 1.417384, 16.319927], [9.220185, -0.624094, 17.090107], [7.67495, 4.283683, 17.833915], [9.261471, 2.151265, 18.503697], [7.689284, 0.059838, 19.195931], [9.257966, -2.047212, 19.904811], [7.685232, 5.92465, 0.3804], [9.264374, 3.823855, 1.090542], [7.691417, 1.723855, 1.787774], [9.267452, -0.383393, 2.459863], [7.697179, 4.515909, 3.224702], [9.285492, 2.455272, 3.920466], [7.715524, 0.291348, 4.51398], [7.535979, -1.221892, 15.018974], [7.807005, 3.278926, 13.808004], [6.233051, 1.043076, 13.622401], [7.990707, -1.092365, 12.582107], [6.317346, 3.8055, 11.802233], [7.893756, 1.672232, 11.246446], [6.334773, -0.36954, 10.575101], [7.893494, 4.463133, 9.792252], [6.306675, 2.4189, 9.045221], [7.881716, 0.279107, 8.509202], [6.388873, 5.205998, 7.767617], [7.758161, 3.117115, 6.172097], [6.215514, 0.819317, 6.503227], [9.224171, 5.247701, 5.218496]]}}, {"cell": "Σ5(210) tilt boundary with one Zn", "site": "in place of one Mo, 0.2 Å from site 7, 14 neighbours at 2.72–3.33 Å and the next at 4.18", "energy_from_the_grain_eV": -0.506, "k_mesh": [4, 5, 2], "energy_eV": -415617.454597323, "stress_GPa": [[2.4821, 0.0756, 0.0624], [0.0756, 2.9204, 0.2645], [0.0624, 0.2645, 0.1928]], "total_site_moment_bohr_magnetons": 0.0, "start_made_by": "relaxation in the learned potential PET-OMat", "start_angstrom": {"symbols": ["Mo", "Mo", "Mo", "Mo", "Mo", "Mo", "Mo", "Mo", "Mo", "Mo", "Mo", "Mo", "Zn", "Mo", "Mo", "Mo", "Mo", "Mo", "Mo", "Mo", "Mo", "Mo", "Mo", "Mo", "Mo", "Mo", "Mo", "Mo", "Mo", "Mo", "Mo", "Mo", "Mo", "Mo", "Mo", "Mo", "Mo", "Mo", "Mo", "Mo", "Mo", "Mo", "Mo", "Mo", "Mo", "Mo", "Mo", "Mo", "Mo", "Mo", "Mo", "Mo", "Mo", "Mo", "Mo", "Mo", "Mo", "Mo", "Mo", "Mo", "Mo", "Mo", "Mo", "Mo", "Mo", "Mo", "Mo", "Mo", "Mo", "Mo", "Mo", "Mo", "Mo", "Mo", "Mo", "Mo", "Mo", "Mo", "Mo", "Mo", "Mo", "Mo", "Mo", "Mo"], "cell": [[9.4533, 0.0, 0.0], [0.0, 7.046074, 0.0], [0.0, -3.053299, 20.233088]], "positions": [[2.957189, 3.586552, 15.815796], [1.397851, 1.434319, 16.313917], [2.917451, -0.603921, 17.076105], [1.37019, 4.309261, 17.824298], [2.95439, 2.171779, 18.503173], [1.378929, 0.085457, 19.187658], [2.948222, -2.014077, 19.90957], [1.370853, 5.956732, 0.359543], [2.955206, 3.848277, 1.095012], [1.382055, 1.759689, 1.787583], [2.946148, -0.361658, 2.437903], [1.341652, 4.548482, 3.181425], [2.976641, 2.572095, 4.203184], [1.389733, 0.327132, 4.461304], [1.225624, -1.213783, 15.006901], [1.502122, 3.279061, 13.791189], [9.395538, 1.031786, 13.579607], [1.70608, -1.107647, 12.579268], [9.481607, 3.778679, 11.776216], [1.594232, 1.64835, 11.230133], [9.50516, -0.408411, 10.547328], [1.629881, 4.452839, 9.725902], [9.472161, 2.386322, 9.032542], [1.606648, 0.258498, 8.487334], [0.123153, 5.151394, 7.7014], [1.513612, 3.045045, 6.765047], [9.395227, 0.749295, 6.463992], [2.819911, 5.194053, 5.214752], [6.109395, 3.590267, 15.812526], [4.550914, 1.433894, 16.313751], [6.068955, -0.606767, 17.081601], [4.518173, 4.309198, 17.824118], [6.105816, 2.178656, 18.49163], [4.532914, 0.085278, 19.187334], [6.097582, -2.017942, 19.915701], [4.526774, 5.956367, 0.359911], [6.105238, 3.854613, 1.076912], [4.529485, 1.760122, 1.786835], [6.099605, -0.37435, 2.454476], [4.503941, 4.547212, 3.180918], [6.106587, 2.496228, 3.919212], [4.535741, 0.327647, 4.46136], [4.377216, -1.21448, 15.005203], [4.65288, 3.277866, 13.790653], [3.093633, 1.030657, 13.583874], [4.859709, -1.108267, 12.576911], [3.179798, 3.781097, 11.780756], [4.747518, 1.648316, 11.228532], [3.204265, -0.410435, 10.548805], [4.776844, 4.45243, 9.719941], [3.170884, 2.388548, 9.050864], [4.749403, 0.257519, 8.486151], [3.276429, 5.154283, 7.689069], [4.672413, 3.033731, 6.754437], [3.071232, 0.764241, 6.45923], [5.969619, 5.178851, 5.241324], [9.258285, 3.590284, 15.812759], [7.701213, 1.432408, 16.312333], [9.219104, -0.606724, 17.082153], [7.670766, 4.304799, 17.817295], [9.256286, 2.178631, 18.492029], [7.682635, 0.085869, 19.192788], [9.252347, -2.018086, 19.916229], [7.675636, 5.955589, 0.370978], [9.258936, 3.854633, 1.077896], [7.682113, 1.766704, 1.783308], [9.245593, -0.375015, 2.456529], [7.650341, 4.538715, 3.20365], [9.295951, 2.498804, 3.923397], [7.687582, 0.352657, 4.478119], [7.527523, -1.211006, 15.002921], [7.80363, 3.27935, 13.789841], [6.244616, 1.030871, 13.578184], [8.008534, -1.1102, 12.575772], [6.330091, 3.778464, 11.776013], [7.896909, 1.647036, 11.229449], [6.356345, -0.409747, 10.544195], [7.928578, 4.448837, 9.720803], [6.322713, 2.386603, 9.032889], [7.905087, 0.261807, 8.479596], [6.433994, 5.149233, 7.686168], [7.816718, 2.987003, 6.662234], [6.205354, 0.754815, 6.465561], [9.113879, 5.181724, 5.254584]]}, "relaxed_by_dft_angstrom": {"symbols": ["Mo", "Mo", "Mo", "Mo", "Mo", "Mo", "Mo", "Mo", "Mo", "Mo", "Mo", "Mo", "Zn", "Mo", "Mo", "Mo", "Mo", "Mo", "Mo", "Mo", "Mo", "Mo", "Mo", "Mo", "Mo", "Mo", "Mo", "Mo", "Mo", "Mo", "Mo", "Mo", "Mo", "Mo", "Mo", "Mo", "Mo", "Mo", "Mo", "Mo", "Mo", "Mo", "Mo", "Mo", "Mo", "Mo", "Mo", "Mo", "Mo", "Mo", "Mo", "Mo", "Mo", "Mo", "Mo", "Mo", "Mo", "Mo", "Mo", "Mo", "Mo", "Mo", "Mo", "Mo", "Mo", "Mo", "Mo", "Mo", "Mo", "Mo", "Mo", "Mo", "Mo", "Mo", "Mo", "Mo", "Mo", "Mo", "Mo", "Mo", "Mo", "Mo", "Mo", "Mo"], "cell": [[9.4533, 0.0, 0.0], [0.0, 7.046074, 0.0], [0.0, -3.053299, 20.233088]], "positions": [[2.9545, 3.582219, 15.81879], [1.392755, 1.427414, 16.311722], [2.903431, -0.60913, 17.075311], [1.359232, 4.299097, 17.828627], [2.94105, 2.163078, 18.505607], [1.366928, 0.073901, 19.189842], [2.934043, -2.025948, 19.904473], [1.360895, 5.940108, 0.366643], [2.939085, 3.821562, 1.11418], [1.353921, 1.737104, 1.787853], [2.940595, -0.362691, 2.445762], [1.342087, 4.529476, 3.19005], [2.951644, 2.505583, 4.133216], [1.391478, 0.282321, 4.476136], [1.20689, -1.225443, 15.00239], [1.514293, 3.273486, 13.792718], [9.399618, 1.039, 13.585259], [1.716461, -1.091765, 12.579315], [9.496517, 3.798355, 11.776712], [1.614268, 1.667769, 11.228104], [9.522322, -0.382464, 10.548763], [1.651092, 4.480078, 9.73475], [9.489724, 2.409422, 9.025236], [1.6232, 0.282086, 8.485217], [0.134753, 5.193669, 7.718752], [1.541643, 3.095799, 6.787334], [9.38671, 0.784192, 6.453868], [2.849941, 5.173832, 5.190769], [6.108016, 3.585921, 15.8178], [4.545409, 1.425705, 16.312157], [6.052825, -0.613689, 17.089039], [4.504198, 4.30005, 17.827143], [6.093578, 2.168169, 18.495551], [4.518099, 0.072961, 19.18963], [6.084562, -2.029891, 19.912781], [4.513717, 5.941322, 0.362751], [6.095146, 3.840603, 1.080529], [4.524767, 1.739714, 1.788026], [6.092386, -0.383532, 2.459141], [4.491021, 4.530028, 3.175829], [6.078878, 2.470068, 3.935631], [4.532418, 0.282361, 4.47876], [4.360756, -1.226827, 14.998481], [4.671922, 3.271077, 13.792115], [3.098673, 1.033795, 13.590265], [4.872113, -1.095521, 12.571128], [3.195272, 3.801586, 11.789915], [4.767372, 1.665899, 11.226123], [3.218681, -0.390198, 10.54895], [4.791626, 4.469669, 9.714289], [3.186309, 2.412378, 9.050557], [4.758852, 0.273569, 8.485882], [3.281175, 5.192216, 7.688407], [4.693035, 3.05622, 6.749954], [3.054062, 0.843739, 6.445227], [5.983934, 5.161911, 5.234058], [9.255761, 3.583661, 15.819597], [7.697434, 1.420685, 16.304473], [9.207715, -0.615124, 17.088288], [7.658213, 4.295756, 17.823123], [9.243789, 2.168111, 18.49736], [7.668923, 0.078792, 19.191406], [9.236901, -2.030028, 19.915032], [7.663697, 5.941013, 0.377717], [9.238276, 3.840389, 1.083193], [7.665206, 1.748071, 1.779206], [9.233051, -0.38559, 2.459339], [7.645509, 4.511191, 3.215867], [9.283625, 2.481791, 3.938552], [7.685638, 0.317687, 4.47974], [7.514249, -1.212182, 15.001222], [7.815635, 3.288591, 13.794098], [6.250752, 1.03631, 13.565869], [8.018855, -1.092077, 12.577305], [6.346376, 3.798873, 11.774201], [7.914481, 1.668839, 11.229476], [6.369425, -0.38822, 10.539739], [7.948243, 4.470386, 9.714791], [6.338722, 2.405629, 9.022694], [7.916696, 0.28766, 8.478476], [6.456877, 5.166445, 7.673262], [7.833932, 2.997445, 6.611479], [6.210359, 0.761664, 6.46954], [9.114972, 5.167259, 5.265231]]}}], "run_times": ["r²SCAN equation of state in the DFT code (1 atoms): 13 s on 16 vCPUs (Intel Xeon).", "vibrations with the learned potential PET-OMat (128 atoms): 84 s on 16 vCPUs (AMD EPYC).", "search for sites, and vibrations, with the learned potential PET-OMat, 4 runs (84 to 128 atoms): 123 to 205 s each on 16 vCPUs (AMD EPYC, Intel Xeon).", "r²SCAN relaxation, 11 runs (84 to 128 atoms): 46 to 1,071 s each on 16 vCPUs (AMD EPYC, Intel Xeon).", "search for the boundary's structure with the learned potential PET-OMat, 3 runs (84 to 108 atoms): 34 to 50 s each on 16 vCPUs (AMD EPYC).", "r²SCAN relaxation, 5 runs (96 to 97 atoms): 144 to 939 s each on 60 vCPUs (AMD EPYC)."]}